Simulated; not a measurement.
{"material": "F in Rh at 550 K", "family": "solutes at the grain boundaries of liners, plugs and other chip metals", "design": {"metal": "Rh", "solute": "F", "kelvin": 550}, "subject": "A solute's segregation to high-angle grain boundaries of a metal", "method": "The DFT code: r²SCAN with PAW at 420 eV and Gaussian smearing of 0.2 eV, extrapolated to none, with spin where the host is Co, and a starting spin on solutes that may keep one. One solute lies in a crystal of 96 to 128 atoms, or at one of three high-angle boundaries in a periodic bicrystal of 80 to 112. The learned potential PET-OMat (or PET-MAD, for Ti, and for O and F in Co, Mo and W) picks up to four sites at each, and DFT relaxes them. The boundaries' widths, the harmonic vibrations and the thermal expansion come from such a potential. White and Coghlan's isotherm combines the sites. Each energy is corrected, from DFT's stress, for the strain that the cell would release if the grain could swell or the boundary widen. The boundary's stiffness is the potential's.", "check_against_measurements": {"summary": "No usable free energy of one solute was found measured in any of these metals, so the checks are on others. On fourteen pairs in Cu, Ni, Al, Pt and Nb, the change between two solutes was 0.28 eV off, against 0.46 for predicting no change, and on ten in Fe it was 0.55 against 0.35, mostly since P and S were 1.1 and 0.7 eV too strong, with nearly every large change in the right direction. The measured values were about 0.6 of ours, so the error grows with the strength. Four pairs in hcp metals were checked, which is too few for a verdict. Ca and Y in Mg (−0.37 and −0.25 eV) were near the −0.32 and −0.27 that we derived from single boundaries' profiles (Mouhib 2024, whose own value from the peak is about −0.16, and Robson 2016). Co and Cr in Zr were too strong by 1.2 and 0.5 eV, against tracer diffusion's −0.07 and 0 (Corvalán Moya 2007), and the cause is unchecked. In an as-grown Ru film, which needn't be at equilibrium, one impurity that segregates in our calculation wasn't enriched at the boundaries (Wang and co-workers). Nothing checks the deepest site or the added volume, and the clean boundaries' energies, which the reports print, failed a check against hot metals, by threefold in W and Mo.", "properties": {"free energy of segregation to the boundaries": {"bar": "unchecked", "least_change_taken_as_resolved": "0.7 eV"}}, "failed": {"a clean boundary's energy": "an error in a change of 0.60 in the logarithm, against a bar of 0.30 and 0.50 for predicting no change"}}, "limits": "Three ordered boundaries stand for a polycrystal's. The sites fill independently, so solutes neither attract nor repel one another, beyond their own images 5 to 10 Å away. Whether the solute would dissolve or precipitate isn't tested. A site is set aside if the boundary rebuilds around it and stays so without the solute. In the small cell one grain can slide about 1 Å towards a solute. Such sites are kept, and their number is rough. A solute with no preference comes out near −0.05 eV, since the sites that are counted can make several monolayers. The boundaries in Ti, hcp Co and Au include twins or other boundaries of low energy, since some that are more general rebuild in the potential. r²SCAN in the DFT code gives hcp Co a fault of −75 mJ/m², against a measured 27 (Korner 1983), and magnetises Pd, which is held nonmagnetic here. The causes are unchecked. A solute with spin starts from one state in each cell, and no lower one is sought. In test cells of non-magnetic metals, of which only Cu's had a grain boundary, other starts lowered none by more than 0.13 eV, except Co in Au (0.7 eV). At the twist boundaries of Ti and hcp Co, the k-mesh lacks some of the cell's symmetry along its long axis, which the DFT code may warn of. The effect wasn't measured.", "values": [{"property": "volume that one dissolved atom adds", "value": -0.531, "unit": "Å³"}, {"property": "free energy of segregation to the boundaries", "value": -1.367, "unit": "eV"}, {"property": "segregation energy at the deepest site that was calculated", "value": -1.447, "unit": "eV"}], "free_energy_of_segregation_eV_by_kelvin": {"400": -1.37, "500": -1.368, "600": -1.366, "700": -1.365, "800": -1.366, "900": -1.366}, "report": "Rh is fcc here, with a = 3.800 Å and a bulk modulus of 282 GPa.\nIn the grain, F (in place of one Rh, 3 neighbours at 2.30 Å and the next at 2.76) changes the volume by -0.53 Å³, or -4% of one Rh atom's. The learned potential PET-OMat relaxed that cell, and r²SCAN relaxed it further.\nThe energy to move one F from the grain to each site, without vibrations, so that a negative one attracts it. The learned potential PET-OMat picked and first relaxed these sites, and r²SCAN in the DFT code relaxed them further wherever its forces asked for that. A site's number names a place in that clean boundary, and is the same for every solute in this metal. Its count can take in other sites that are nearly alike.\n  Σ5(210) tilt, clean 1.48 J/m² at 0 K:\n    -1.45 eV, counted as 6.2 sites/nm² (interstitial, 5 neighbours at 2.14–2.40 Å and the next at 2.83)\n    -1.40 eV, counted as 6.2 sites/nm² (interstitial, 2 neighbours at 2.12–2.13 Å and the next at 2.51), with an unstable mode in the potential\n    -1.38 eV, counted as 6.2 sites/nm² (in place of one Rh, 0.7 Å from site 1, with like sites only 2.37 Å apart, 6 neighbours at 2.09–2.81 Å and the next at 3.02)\n  Σ9(221) tilt, clean 1.19 J/m² at 0 K:\n    -1.22 eV, counted as 9.2 sites/nm² (in place of one Rh, 0.6 Å from site 2, with like sites only 2.69 Å apart, 1 neighbour at 2.05 Å and the next at 2.46)\n    -1.09 eV, counted as 9.2 sites/nm² (in place of one Rh, 0.9 Å from site 1, with like sites only 2.69 Å apart, 3 neighbours at 2.07–2.23 Å and the next at 2.87)\n    -0.82 eV, counted as 9.2 sites/nm² (interstitial, with like sites only 2.69 Å apart, 3 neighbours at 2.11–2.21 Å and the next at 2.40)\n  Σ5(100) twist, clean 1.22 J/m² at 0 K:\n    -1.31 eV, counted as 11.1 sites/nm² (in place of one Rh, 0.7 Å from site 1, with like sites only 2.46 Å apart, 3 neighbours at 2.09–2.56 Å and the next at 2.69)\n    -0.90 eV, counted as 5.5 sites/nm² (in place of one Rh, 0.7 Å from site 2, 2 neighbours at 2.23 Å and the next at 2.64)\nTo the three boundaries together, at 550 K and a quarter of a monolayer, the free energy of segregation is -1.37 eV. It would be -1.35 without the vibrations and thermal expansion, which are the learned potential's, on the structures that it relaxed.", "cells": [{"cell": "clean grain", "k_mesh": [6, 6, 6], "energy_eV": -692849.3279165209, "stress_GPa": [[-0.2297, 0.0, -0.0], [0.0, -0.2297, 0.0], [-0.0, 0.0, -0.2297]], "total_site_moment_bohr_magnetons": 0.0, "start_made_by": "the ideal lattice", "start_angstrom": {"symbols": ["Rh", "Rh", "Rh", "Rh", "Rh", "Rh", "Rh", "Rh", "Rh", "Rh", "Rh", "Rh", "Rh", "Rh", "Rh", "Rh", "Rh", "Rh", "Rh", "Rh", "Rh", "Rh", "Rh", "Rh", "Rh", "Rh", "Rh", "Rh", "Rh", "Rh", "Rh", "Rh", "Rh", "Rh", "Rh", "Rh", "Rh", "Rh", "Rh", "Rh", "Rh", "Rh", "Rh", "Rh", "Rh", "Rh", "Rh", "Rh", "Rh", "Rh", "Rh", "Rh", "Rh", "Rh", "Rh", "Rh", "Rh", "Rh", "Rh", "Rh", "Rh", "Rh", "Rh", "Rh", "Rh", "Rh", "Rh", "Rh", "Rh", "Rh", "Rh", "Rh", "Rh", "Rh", "Rh", "Rh", "Rh", "Rh", "Rh", "Rh", "Rh", "Rh", "Rh", "Rh", "Rh", "Rh", "Rh", "Rh", "Rh", "Rh", "Rh", "Rh", "Rh", "Rh", "Rh", "Rh", "Rh", "Rh", "Rh", "Rh", "Rh", "Rh", "Rh", "Rh", "Rh", "Rh", "Rh", "Rh"], "cell": [[11.3991, 0.0, 0.0], [0.0, 11.3991, 0.0], [0.0, 0.0, 11.3991]], "positions": [[0.0, 0.0, 0.0], [0.0, 1.89985, 1.89985], [1.89985, 0.0, 1.89985], [1.89985, 1.89985, 0.0], [0.0, 0.0, 3.7997], [0.0, 1.89985, 5.69955], [1.89985, 0.0, 5.69955], [1.89985, 1.89985, 3.7997], [0.0, 0.0, 7.5994], [0.0, 1.89985, 9.49925], [1.89985, 0.0, 9.49925], [1.89985, 1.89985, 7.5994], [0.0, 3.7997, 0.0], [0.0, 5.69955, 1.89985], [1.89985, 3.7997, 1.89985], [1.89985, 5.69955, 0.0], [0.0, 3.7997, 3.7997], [0.0, 5.69955, 5.69955], [1.89985, 3.7997, 5.69955], [1.89985, 5.69955, 3.7997], [0.0, 3.7997, 7.5994], [0.0, 5.69955, 9.49925], [1.89985, 3.7997, 9.49925], [1.89985, 5.69955, 7.5994], [0.0, 7.5994, 0.0], [0.0, 9.49925, 1.89985], [1.89985, 7.5994, 1.89985], [1.89985, 9.49925, 0.0], [0.0, 7.5994, 3.7997], [0.0, 9.49925, 5.69955], [1.89985, 7.5994, 5.69955], [1.89985, 9.49925, 3.7997], [0.0, 7.5994, 7.5994], [0.0, 9.49925, 9.49925], [1.89985, 7.5994, 9.49925], [1.89985, 9.49925, 7.5994], [3.7997, 0.0, 0.0], [3.7997, 1.89985, 1.89985], [5.69955, 0.0, 1.89985], [5.69955, 1.89985, 0.0], [3.7997, 0.0, 3.7997], [3.7997, 1.89985, 5.69955], [5.69955, 0.0, 5.69955], [5.69955, 1.89985, 3.7997], [3.7997, 0.0, 7.5994], [3.7997, 1.89985, 9.49925], [5.69955, 0.0, 9.49925], [5.69955, 1.89985, 7.5994], [3.7997, 3.7997, 0.0], [3.7997, 5.69955, 1.89985], [5.69955, 3.7997, 1.89985], [5.69955, 5.69955, 0.0], [3.7997, 3.7997, 3.7997], [3.7997, 5.69955, 5.69955], [5.69955, 3.7997, 5.69955], [5.69955, 5.69955, 3.7997], [3.7997, 3.7997, 7.5994], [3.7997, 5.69955, 9.49925], [5.69955, 3.7997, 9.49925], [5.69955, 5.69955, 7.5994], [3.7997, 7.5994, 0.0], [3.7997, 9.49925, 1.89985], [5.69955, 7.5994, 1.89985], [5.69955, 9.49925, 0.0], [3.7997, 7.5994, 3.7997], [3.7997, 9.49925, 5.69955], [5.69955, 7.5994, 5.69955], [5.69955, 9.49925, 3.7997], [3.7997, 7.5994, 7.5994], [3.7997, 9.49925, 9.49925], [5.69955, 7.5994, 9.49925], [5.69955, 9.49925, 7.5994], [7.5994, 0.0, 0.0], [7.5994, 1.89985, 1.89985], [9.49925, 0.0, 1.89985], [9.49925, 1.89985, 0.0], [7.5994, 0.0, 3.7997], [7.5994, 1.89985, 5.69955], [9.49925, 0.0, 5.69955], [9.49925, 1.89985, 3.7997], [7.5994, 0.0, 7.5994], [7.5994, 1.89985, 9.49925], [9.49925, 0.0, 9.49925], [9.49925, 1.89985, 7.5994], [7.5994, 3.7997, 0.0], [7.5994, 5.69955, 1.89985], [9.49925, 3.7997, 1.89985], [9.49925, 5.69955, 0.0], [7.5994, 3.7997, 3.7997], [7.5994, 5.69955, 5.69955], [9.49925, 3.7997, 5.69955], [9.49925, 5.69955, 3.7997], [7.5994, 3.7997, 7.5994], [7.5994, 5.69955, 9.49925], [9.49925, 3.7997, 9.49925], [9.49925, 5.69955, 7.5994], [7.5994, 7.5994, 0.0], [7.5994, 9.49925, 1.89985], [9.49925, 7.5994, 1.89985], [9.49925, 9.49925, 0.0], [7.5994, 7.5994, 3.7997], [7.5994, 9.49925, 5.69955], [9.49925, 7.5994, 5.69955], [9.49925, 9.49925, 3.7997], [7.5994, 7.5994, 7.5994], [7.5994, 9.49925, 9.49925], [9.49925, 7.5994, 9.49925], [9.49925, 9.49925, 7.5994]]}, "relaxed_by_dft_angstrom": {"symbols": ["Rh", "Rh", "Rh", "Rh", "Rh", "Rh", "Rh", "Rh", "Rh", "Rh", "Rh", "Rh", "Rh", "Rh", "Rh", "Rh", "Rh", "Rh", "Rh", "Rh", "Rh", "Rh", "Rh", "Rh", "Rh", "Rh", "Rh", "Rh", "Rh", "Rh", "Rh", "Rh", "Rh", "Rh", "Rh", "Rh", "Rh", "Rh", "Rh", "Rh", "Rh", "Rh", "Rh", "Rh", "Rh", "Rh", "Rh", "Rh", "Rh", "Rh", "Rh", "Rh", "Rh", "Rh", "Rh", "Rh", "Rh", "Rh", "Rh", "Rh", "Rh", "Rh", "Rh", "Rh", "Rh", "Rh", "Rh", "Rh", "Rh", "Rh", "Rh", "Rh", "Rh", "Rh", "Rh", "Rh", "Rh", "Rh", "Rh", "Rh", "Rh", "Rh", "Rh", "Rh", "Rh", "Rh", "Rh", "Rh", "Rh", "Rh", "Rh", "Rh", "Rh", "Rh", "Rh", "Rh", "Rh", "Rh", "Rh", "Rh", "Rh", "Rh", "Rh", "Rh", "Rh", "Rh", "Rh", "Rh"], "cell": [[11.3991, 0.0, 0.0], [0.0, 11.3991, 0.0], [0.0, 0.0, 11.3991]], "positions": [[-0.0, -0.0, -0.0], [-0.0, 1.89985, 1.89985], [1.89985, -0.0, 1.89985], [1.89985, 1.89985, -0.0], [-0.0, -0.0, 3.7997], [-0.0, 1.89985, 5.69955], [1.89985, -0.0, 5.69955], [1.89985, 1.89985, 3.7997], [-0.0, -0.0, 7.5994], [-0.0, 1.89985, 9.49925], [1.89985, -0.0, 9.49925], [1.89985, 1.89985, 7.5994], [-0.0, 3.7997, -0.0], [-0.0, 5.69955, 1.89985], [1.89985, 3.7997, 1.89985], [1.89985, 5.69955, -0.0], [-0.0, 3.7997, 3.7997], [-0.0, 5.69955, 5.69955], [1.89985, 3.7997, 5.69955], [1.89985, 5.69955, 3.7997], [-0.0, 3.7997, 7.5994], [-0.0, 5.69955, 9.49925], [1.89985, 3.7997, 9.49925], [1.89985, 5.69955, 7.5994], [-0.0, 7.5994, -0.0], [-0.0, 9.49925, 1.89985], [1.89985, 7.5994, 1.89985], [1.89985, 9.49925, -0.0], [-0.0, 7.5994, 3.7997], [-0.0, 9.49925, 5.69955], [1.89985, 7.5994, 5.69955], [1.89985, 9.49925, 3.7997], [-0.0, 7.5994, 7.5994], [-0.0, 9.49925, 9.49925], [1.89985, 7.5994, 9.49925], [1.89985, 9.49925, 7.5994], [3.7997, -0.0, -0.0], [3.7997, 1.89985, 1.89985], [5.69955, -0.0, 1.89985], [5.69955, 1.89985, -0.0], [3.7997, -0.0, 3.7997], [3.7997, 1.89985, 5.69955], [5.69955, -0.0, 5.69955], [5.69955, 1.89985, 3.7997], [3.7997, -0.0, 7.5994], [3.7997, 1.89985, 9.49925], [5.69955, -0.0, 9.49925], [5.69955, 1.89985, 7.5994], [3.7997, 3.7997, -0.0], [3.7997, 5.69955, 1.89985], [5.69955, 3.7997, 1.89985], [5.69955, 5.69955, -0.0], [3.7997, 3.7997, 3.7997], [3.7997, 5.69955, 5.69955], [5.69955, 3.7997, 5.69955], [5.69955, 5.69955, 3.7997], [3.7997, 3.7997, 7.5994], [3.7997, 5.69955, 9.49925], [5.69955, 3.7997, 9.49925], [5.69955, 5.69955, 7.5994], [3.7997, 7.5994, -0.0], [3.7997, 9.49925, 1.89985], [5.69955, 7.5994, 1.89985], [5.69955, 9.49925, -0.0], [3.7997, 7.5994, 3.7997], [3.7997, 9.49925, 5.69955], [5.69955, 7.5994, 5.69955], [5.69955, 9.49925, 3.7997], [3.7997, 7.5994, 7.5994], [3.7997, 9.49925, 9.49925], [5.69955, 7.5994, 9.49925], [5.69955, 9.49925, 7.5994], [7.5994, -0.0, -0.0], [7.5994, 1.89985, 1.89985], [9.49925, -0.0, 1.89985], [9.49925, 1.89985, -0.0], [7.5994, -0.0, 3.7997], [7.5994, 1.89985, 5.69955], [9.49925, -0.0, 5.69955], [9.49925, 1.89985, 3.7997], [7.5994, -0.0, 7.5994], [7.5994, 1.89985, 9.49925], [9.49925, -0.0, 9.49925], [9.49925, 1.89985, 7.5994], [7.5994, 3.7997, -0.0], [7.5994, 5.69955, 1.89985], [9.49925, 3.7997, 1.89985], [9.49925, 5.69955, -0.0], [7.5994, 3.7997, 3.7997], [7.5994, 5.69955, 5.69955], [9.49925, 3.7997, 5.69955], [9.49925, 5.69955, 3.7997], [7.5994, 3.7997, 7.5994], [7.5994, 5.69955, 9.49925], [9.49925, 3.7997, 9.49925], [9.49925, 5.69955, 7.5994], [7.5994, 7.5994, -0.0], [7.5994, 9.49925, 1.89985], [9.49925, 7.5994, 1.89985], [9.49925, 9.49925, -0.0], [7.5994, 7.5994, 3.7997], [7.5994, 9.49925, 5.69955], [9.49925, 7.5994, 5.69955], [9.49925, 9.49925, 3.7997], [7.5994, 7.5994, 7.5994], [7.5994, 9.49925, 9.49925], [9.49925, 7.5994, 9.49925], [9.49925, 9.49925, 7.5994]]}}, {"cell": "grain with one F", "site": "in place of one Rh, 3 neighbours at 2.30 Å and the next at 2.76", "energy_from_the_grain_eV": 0.0, "k_mesh": [6, 6, 6], "energy_eV": -687239.9927135484, "stress_GPa": [[-0.1286, -0.0917, -0.0917], [-0.0917, -0.1286, 0.0917], [-0.0917, 0.0917, -0.1286]], "total_site_moment_bohr_magnetons": 0.0, "start_made_by": "relaxation in the learned potential PET-OMat", "start_angstrom": {"symbols": ["F", "Rh", "Rh", "Rh", "Rh", "Rh", "Rh", "Rh", "Rh", "Rh", "Rh", "Rh", "Rh", "Rh", "Rh", "Rh", "Rh", "Rh", "Rh", "Rh", "Rh", "Rh", "Rh", "Rh", "Rh", "Rh", "Rh", "Rh", "Rh", "Rh", "Rh", "Rh", "Rh", "Rh", "Rh", "Rh", "Rh", "Rh", "Rh", "Rh", "Rh", "Rh", "Rh", "Rh", "Rh", "Rh", "Rh", "Rh", "Rh", "Rh", "Rh", "Rh", "Rh", "Rh", "Rh", "Rh", "Rh", "Rh", "Rh", "Rh", "Rh", "Rh", "Rh", "Rh", "Rh", "Rh", "Rh", "Rh", "Rh", "Rh", "Rh", "Rh", "Rh", "Rh", "Rh", "Rh", "Rh", "Rh", "Rh", "Rh", "Rh", "Rh", "Rh", "Rh", "Rh", "Rh", "Rh", "Rh", "Rh", "Rh", "Rh", "Rh", "Rh", "Rh", "Rh", "Rh", "Rh", "Rh", "Rh", "Rh", "Rh", "Rh", "Rh", "Rh", "Rh", "Rh", "Rh", "Rh"], "cell": [[11.3991, 0.0, 0.0], [0.0, 11.3991, 0.0], [0.0, 0.0, 11.3991]], "positions": [[0.351929, -0.348281, -0.345008], [-0.000894, 1.894437, 1.897711], [1.910483, 0.01435, 1.936388], [1.910483, 1.933114, 0.017624], [-0.003692, 0.007339, 3.788254], [-0.003924, 1.9078, 5.706529], [1.894925, 0.007998, 5.708022], [1.897984, 1.906119, 3.808221], [-0.00676, 0.010407, 7.626147], [-0.010703, 1.933114, 9.495538], [1.940789, 0.035144, 9.465232], [1.897492, 1.915894, 7.600695], [-0.003692, 3.784981, 0.010613], [-0.003924, 5.703256, 1.911074], [1.897984, 3.804947, 1.909392], [1.894925, 5.704749, 0.011271], [-0.001138, 3.796562, 3.799836], [-0.001024, 5.700186, 5.703459], [1.899442, 3.805723, 5.709496], [1.899442, 5.706223, 3.808997], [-0.002738, 3.805767, 7.609522], [-0.00435, 5.704749, 9.511096], [1.89841, 3.809495, 9.507611], [1.895311, 5.707907, 7.607947], [-0.00676, 7.622874, 0.013681], [-0.010703, 9.492265, 1.936388], [1.897492, 7.597421, 1.919167], [1.940789, 9.461959, 0.038418], [-0.002738, 7.606248, 3.809041], [-0.00435, 9.507823, 5.708022], [1.895311, 7.604673, 5.711181], [1.89841, 9.504337, 3.812768], [-0.005206, 7.620184, 7.623457], [-0.031497, 9.461959, 9.465232], [1.900333, 7.601299, 9.505688], [1.900333, 9.502414, 7.604573], [3.779874, 0.010407, 0.013681], [3.80087, 1.908488, 1.911762], [5.699492, 0.007572, 1.911074], [5.699492, 1.9078, 0.010845], [3.796499, 0.006386, 3.809041], [3.802392, 1.907057, 5.707788], [5.702562, 0.004672, 5.703459], [5.699649, 1.907496, 3.810943], [3.782564, 0.008854, 7.623457], [3.805326, 1.915894, 9.508529], [5.697999, 0.007998, 9.511096], [5.698233, 1.907057, 7.603629], [3.796499, 3.805767, 0.009659], [3.802392, 5.704514, 1.91033], [5.699649, 3.80767, 1.910769], [5.702562, 5.700186, 0.007945], [3.796875, 3.806765, 3.810038], [3.796432, 5.706061, 5.709335], [5.697546, 3.807905, 5.708475], [5.697546, 5.705202, 3.811178], [3.798237, 3.810525, 7.607784], [3.798074, 5.707907, 9.51071], [5.696525, 3.805723, 9.506579], [5.696686, 5.706061, 7.609589], [3.782564, 7.620184, 0.012127], [3.805326, 9.505255, 1.919167], [5.698233, 7.600356, 1.91033], [5.697999, 9.507823, 0.011271], [3.798237, 7.60451, 3.813798], [3.798074, 9.507436, 5.711181], [5.696686, 7.606316, 5.709335], [5.696525, 9.503305, 3.808997], [3.798629, 7.604119, 7.607393], [3.801448, 9.502414, 9.505688], [5.69484, 7.604673, 9.51071], [5.69484, 9.507436, 7.607947], [7.617767, 0.007339, 0.010613], [7.60133, 1.90377, 1.907043], [9.50831, 0.004542, 1.897711], [9.50831, 1.894437, 0.007815], [7.606186, 0.004786, 3.799836], [7.595078, 1.907496, 5.706372], [9.494947, 0.007572, 5.706529], [9.498978, 1.90377, 3.804691], [7.59698, 0.006386, 7.609522], [7.5978, 1.906119, 9.508037], [9.469633, 0.01435, 9.495538], [9.494259, 1.908488, 7.605151], [7.606186, 3.796562, 0.008059], [7.595078, 5.703098, 1.910769], [9.498978, 3.801418, 1.907043], [9.494947, 5.703256, 0.010845], [7.598943, 3.803804, 3.807078], [7.594843, 5.705202, 5.708475], [9.495252, 3.80767, 5.706372], [9.495252, 5.703098, 3.810943], [7.595983, 3.806765, 7.609146], [7.597024, 5.706223, 9.506579], [9.496629, 3.804947, 9.508037], [9.495691, 5.704514, 7.603629], [7.59698, 7.606248, 0.009659], [7.5978, 9.504763, 1.909392], [9.494259, 7.601877, 1.911762], [9.469633, 9.492265, 0.017624], [7.595983, 7.605872, 3.810038], [7.597024, 9.503305, 5.709496], [9.495691, 7.600356, 5.707788], [9.496629, 9.504763, 3.808221], [7.592223, 7.60451, 7.607784], [7.593253, 9.504337, 9.507611], [9.486854, 7.597421, 9.508529], [9.486854, 9.505255, 7.600695]]}, "relaxed_by_dft_angstrom": {"symbols": ["F", "Rh", "Rh", "Rh", "Rh", "Rh", "Rh", "Rh", "Rh", "Rh", "Rh", "Rh", "Rh", "Rh", "Rh", "Rh", "Rh", "Rh", "Rh", "Rh", "Rh", "Rh", "Rh", "Rh", "Rh", "Rh", "Rh", "Rh", "Rh", "Rh", "Rh", "Rh", "Rh", "Rh", "Rh", "Rh", "Rh", "Rh", "Rh", "Rh", "Rh", "Rh", "Rh", "Rh", "Rh", "Rh", "Rh", "Rh", "Rh", "Rh", "Rh", "Rh", "Rh", "Rh", "Rh", "Rh", "Rh", "Rh", "Rh", "Rh", "Rh", "Rh", "Rh", "Rh", "Rh", "Rh", "Rh", "Rh", "Rh", "Rh", "Rh", "Rh", "Rh", "Rh", "Rh", "Rh", "Rh", "Rh", "Rh", "Rh", "Rh", "Rh", "Rh", "Rh", "Rh", "Rh", "Rh", "Rh", "Rh", "Rh", "Rh", "Rh", "Rh", "Rh", "Rh", "Rh", "Rh", "Rh", "Rh", "Rh", "Rh", "Rh", "Rh", "Rh", "Rh", "Rh", "Rh", "Rh"], "cell": [[11.3991, 0.0, 0.0], [0.0, 11.3991, 0.0], [0.0, 0.0, 11.3991]], "positions": [[0.327837, -0.324189, -0.320916], [-0.002324, 1.886459, 1.889732], [1.902183, 0.014093, 1.923885], [1.902183, 1.920611, 0.017367], [-0.004579, 0.008226, 3.789395], [-0.004256, 1.907643, 5.705024], [1.89465, 0.007702, 5.707005], [1.898429, 1.905246, 3.806161], [-0.00854, 0.012188, 7.621673], [-0.010446, 1.920611, 9.503838], [1.932031, 0.033657, 9.47399], [1.898329, 1.916669, 7.600015], [-0.004579, 3.786122, 0.0115], [-0.004256, 5.701751, 1.910916], [1.898429, 3.802887, 1.90852], [1.89465, 5.703731, 0.010976], [-0.000605, 3.797523, 3.800797], [-0.001772, 5.701701, 5.704974], [1.899657, 3.806039, 5.708449], [1.899657, 5.705176, 3.809313], [-0.00165, 3.80468, 7.60853], [-0.004055, 5.703731, 9.511371], [1.898422, 3.807411, 9.507599], [1.895078, 5.70777, 7.607706], [-0.00854, 7.6184, 0.015461], [-0.010446, 9.500564, 1.923885], [1.898329, 7.596742, 1.919943], [1.932031, 9.470717, 0.03693], [-0.00165, 7.605256, 3.807954], [-0.004055, 9.508098, 5.707005], [1.895078, 7.604432, 5.711043], [1.898422, 9.504325, 3.810684], [-0.00342, 7.621972, 7.625246], [-0.030009, 9.470717, 9.47399], [1.901647, 7.599396, 9.504374], [1.901647, 9.5011, 7.60267], [3.784348, 0.012188, 0.015461], [3.802291, 1.908372, 1.911646], [5.700997, 0.007903, 1.910916], [5.700997, 1.907643, 0.011177], [3.797491, 0.005297, 3.807954], [3.80234, 1.906986, 5.708541], [5.701047, 0.00542, 5.704974], [5.699185, 1.908646, 3.812286], [3.780775, 0.007067, 7.625246], [3.806006, 1.916669, 9.507692], [5.699016, 0.007702, 9.511371], [5.69748, 1.906986, 7.603681], [3.797491, 3.80468, 0.008571], [3.80234, 5.705268, 1.910259], [5.699185, 3.809012, 1.91192], [5.701047, 5.701701, 0.008693], [3.794784, 3.806308, 3.809582], [3.798066, 5.705776, 5.709049], [5.698002, 3.807536, 5.708019], [5.698002, 5.704746, 3.81081], [3.797744, 3.811385, 7.608277], [3.798315, 5.70777, 9.510943], [5.697572, 3.806039, 9.506364], [5.696972, 5.705776, 7.607955], [3.780775, 7.621972, 0.010341], [3.806006, 9.504418, 1.919943], [5.69748, 7.600408, 1.910259], [5.699016, 9.508098, 0.010976], [3.797744, 7.605004, 3.814659], [3.798315, 9.50767, 5.711043], [5.696972, 7.604681, 5.709049], [5.697572, 9.503091, 3.809313], [3.799661, 7.603087, 7.60636], [3.803351, 9.5011, 9.504374], [5.694978, 7.604432, 9.510943], [5.694978, 9.50767, 7.607706], [7.616626, 0.008226, 0.0115], [7.602212, 1.904116, 1.90739], [9.516289, 0.005971, 1.889732], [9.516289, 1.886459, 0.009245], [7.605224, 0.004252, 3.800797], [7.593735, 1.908646, 5.706836], [9.495105, 0.007903, 5.705024], [9.498631, 1.904116, 3.803809], [7.598067, 0.005297, 7.60853], [7.59986, 1.905246, 9.507592], [9.482136, 0.014093, 9.503838], [9.494375, 1.908372, 7.60373], [7.605224, 3.797523, 0.007526], [7.593735, 5.703563, 1.91192], [9.498631, 3.800535, 1.90739], [9.495105, 5.701751, 0.011177], [7.600497, 3.80225, 3.805524], [7.595211, 5.704746, 5.708019], [9.494102, 3.809012, 5.706836], [9.494102, 5.703563, 3.812286], [7.596439, 3.806308, 7.611237], [7.596708, 5.705176, 9.506364], [9.497501, 3.802887, 9.507592], [9.495762, 5.705268, 7.603681], [7.598067, 7.605256, 0.008571], [7.59986, 9.504319, 1.90852], [9.494375, 7.600457, 1.911646], [9.482136, 9.500564, 0.017367], [7.596439, 7.607964, 3.809582], [7.596708, 9.503091, 5.708449], [9.495762, 7.600408, 5.708541], [9.497501, 9.504319, 3.806161], [7.591362, 7.605004, 7.608277], [7.595337, 9.504325, 9.507599], [9.486078, 7.596742, 9.507692], [9.486078, 9.504418, 7.600015]]}}, {"cell": "clean Σ5(210) tilt boundary", "k_mesh": [4, 4, 2], "energy_eV": -564531.9694971903, "stress_GPa": [[2.7026, -0.0021, 0.0071], [-0.0021, 3.1722, 0.1587], [0.0071, 0.1587, -0.5658]], "total_site_moment_bohr_magnetons": 0.0, "start_made_by": "relaxation in the learned potential PET-OMat", "start_angstrom": {"symbols": ["Rh", "Rh", "Rh", "Rh", "Rh", "Rh", "Rh", "Rh", "Rh", "Rh", "Rh", "Rh", "Rh", "Rh", "Rh", "Rh", "Rh", "Rh", "Rh", "Rh", "Rh", "Rh", "Rh", "Rh", "Rh", "Rh", "Rh", "Rh", "Rh", "Rh", "Rh", "Rh", "Rh", "Rh", "Rh", "Rh", "Rh", "Rh", "Rh", "Rh", "Rh", "Rh", "Rh", "Rh", "Rh", "Rh", "Rh", "Rh", "Rh", "Rh", "Rh", "Rh", "Rh", "Rh", "Rh", "Rh", "Rh", "Rh", "Rh", "Rh", "Rh", "Rh", "Rh", "Rh", "Rh", "Rh", "Rh", "Rh", "Rh", "Rh", "Rh", "Rh", "Rh", "Rh", "Rh", "Rh", "Rh", "Rh", "Rh", "Rh", "Rh", "Rh", "Rh", "Rh", "Rh", "Rh", "Rh", "Rh"], "cell": [[7.5994, 0.0, 0.0], [0.0, 8.496387, -0.0], [1.89985, 0.849639, 19.427952]], "positions": [[7.596911, 0.836506, 15.005157], [1.896369, 2.531126, 16.192965], [7.596736, 4.255372, 16.850908], [7.596202, 1.684321, 17.705224], [1.896916, 3.423591, 18.623136], [9.496201, 0.852896, 19.439225], [1.896686, 1.680757, 0.827361], [3.796801, 3.420027, 1.745274], [3.796267, 0.848975, 2.59959], [1.897233, 2.573221, 3.257532], [1.896242, 8.516035, 4.44534], [1.897138, 2.530826, 13.818688], [3.796963, 4.25387, 13.189652], [7.596602, 1.695828, 12.287103], [1.897002, 3.428411, 11.379844], [1.896753, 0.853775, 10.612865], [7.596351, 2.552174, 9.725249], [1.896849, 4.250572, 8.837632], [1.896601, 1.675936, 8.070653], [3.7964, 3.408519, 7.163394], [7.59604, 0.850477, 6.260846], [1.896464, 2.573521, 5.631809], [1.897361, 5.0847, 15.005157], [3.796219, 6.77932, 16.192965], [1.897186, 8.503566, 16.850908], [1.896652, 5.932514, 17.705224], [3.796766, 7.671784, 18.623136], [3.796651, 5.10109, 19.439225], [3.796536, 5.928951, 0.827361], [5.696651, 7.668221, 1.745274], [5.696117, 5.097169, 2.59959], [3.797083, 6.821415, 3.257532], [3.796092, 4.267841, 4.44534], [3.796988, 6.77902, 13.818688], [5.696813, 8.502064, 13.189652], [1.897052, 5.944022, 12.287103], [3.796852, 7.676605, 11.379844], [3.796603, 5.101969, 10.612865], [1.896801, 6.800368, 9.725249], [3.796699, 8.498766, 8.837632], [3.796451, 5.92413, 8.070653], [5.69625, 7.656713, 7.163394], [1.89649, 5.098671, 6.260846], [3.796314, 6.821715, 5.631809], [3.797211, 0.836506, 15.005157], [5.696069, 2.531126, 16.192965], [3.797036, 4.255372, 16.850908], [3.796502, 1.684321, 17.705224], [5.696616, 3.423591, 18.623136], [5.696501, 0.852896, 19.439225], [5.696386, 1.680757, 0.827361], [7.596501, 3.420027, 1.745274], [7.595967, 0.848975, 2.59959], [5.696933, 2.573221, 3.257532], [5.695942, 8.516035, 4.44534], [5.696838, 2.530826, 13.818688], [7.596663, 4.25387, 13.189652], [3.796902, 1.695828, 12.287103], [5.696702, 3.428411, 11.379844], [5.696453, 0.853775, 10.612865], [3.796651, 2.552174, 9.725249], [5.696549, 4.250572, 8.837632], [5.696301, 1.675936, 8.070653], [7.5961, 3.408519, 7.163394], [3.79634, 0.850477, 6.260846], [5.696164, 2.573521, 5.631809], [5.697061, 5.0847, 15.005157], [7.595919, 6.77932, 16.192965], [5.696886, 8.503566, 16.850908], [5.696352, 5.932514, 17.705224], [7.596466, 7.671784, 18.623136], [7.596351, 5.10109, 19.439225], [7.596236, 5.928951, 0.827361], [1.896951, 7.668221, 1.745274], [1.896417, 5.097169, 2.59959], [7.596783, 6.821415, 3.257532], [7.595792, 4.267841, 4.44534], [7.596688, 6.77902, 13.818688], [1.897113, 8.502064, 13.189652], [5.696752, 5.944022, 12.287103], [7.596552, 7.676605, 11.379844], [7.596303, 5.101969, 10.612865], [5.696501, 6.800368, 9.725249], [7.596399, 8.498766, 8.837632], [7.596151, 5.92413, 8.070653], [1.89655, 7.656713, 7.163394], [5.69619, 5.098671, 6.260846], [7.596014, 6.821715, 5.631809]]}, "relaxed_by_dft_angstrom": {"symbols": ["Rh", "Rh", "Rh", "Rh", "Rh", "Rh", "Rh", "Rh", "Rh", "Rh", "Rh", "Rh", "Rh", "Rh", "Rh", "Rh", "Rh", "Rh", "Rh", "Rh", "Rh", "Rh", "Rh", "Rh", "Rh", "Rh", "Rh", "Rh", "Rh", "Rh", "Rh", "Rh", "Rh", "Rh", "Rh", "Rh", "Rh", "Rh", "Rh", "Rh", "Rh", "Rh", "Rh", "Rh", "Rh", "Rh", "Rh", "Rh", "Rh", "Rh", "Rh", "Rh", "Rh", "Rh", "Rh", "Rh", "Rh", "Rh", "Rh", "Rh", "Rh", "Rh", "Rh", "Rh", "Rh", "Rh", "Rh", "Rh", "Rh", "Rh", "Rh", "Rh", "Rh", "Rh", "Rh", "Rh", "Rh", "Rh", "Rh", "Rh", "Rh", "Rh", "Rh", "Rh", "Rh", "Rh", "Rh", "Rh"], "cell": [[7.5994, 0.0, 0.0], [0.0, 8.496387, 0.0], [1.89985, 0.849639, 19.427952]], "positions": [[7.595962, 0.841296, 15.005958], [1.896758, 2.525566, 16.189626], [7.596158, 4.248913, 16.848943], [7.596286, 1.689015, 17.716174], [1.896842, 3.413995, 18.619415], [9.496201, 0.852897, 19.439225], [1.896761, 1.690352, 0.831082], [3.796716, 3.415333, 1.734323], [3.796845, 0.855435, 2.601555], [1.896845, 2.578782, 3.260871], [1.89719, 8.511245, 4.444539], [1.896626, 2.529513, 13.820144], [3.796508, 4.249525, 13.188499], [7.596105, 1.703137, 12.272318], [1.896562, 3.425291, 11.381947], [1.896592, 0.853884, 10.609467], [7.596351, 2.552174, 9.725249], [1.89701, 4.250464, 8.84103], [1.89704, 1.679057, 8.068551], [3.796898, 3.40121, 7.178179], [7.596494, 0.854823, 6.261998], [1.896976, 2.574835, 5.630353], [1.896412, 5.08949, 15.005958], [3.796608, 6.773759, 16.189626], [1.896608, 8.497106, 16.848943], [1.896736, 5.937208, 17.716174], [3.796692, 7.662189, 18.619415], [3.796651, 5.10109, 19.439225], [3.796611, 5.938546, 0.831082], [5.696566, 7.663527, 1.734323], [5.696695, 5.103628, 2.601555], [3.796695, 6.826975, 3.260871], [3.79704, 4.263051, 4.444539], [3.796476, 6.777706, 13.820144], [5.696358, 8.497718, 13.188499], [1.896555, 5.951331, 12.272318], [3.796412, 7.673484, 11.381947], [3.796442, 5.102077, 10.609467], [1.896801, 6.800367, 9.725249], [3.79686, 8.498657, 8.84103], [3.79689, 5.92725, 8.068551], [5.696748, 7.649404, 7.178179], [1.896944, 5.103017, 6.261998], [3.796826, 6.823028, 5.630353], [3.796262, 0.841296, 15.005958], [5.696458, 2.525566, 16.189626], [3.796458, 4.248913, 16.848943], [3.796586, 1.689015, 17.716174], [5.696542, 3.413995, 18.619415], [5.696501, 0.852897, 19.439225], [5.696461, 1.690352, 0.831082], [7.596416, 3.415333, 1.734323], [7.596545, 0.855435, 2.601555], [5.696545, 2.578782, 3.260871], [5.69689, 8.511245, 4.444539], [5.696326, 2.529513, 13.820144], [7.596208, 4.249525, 13.188499], [3.796405, 1.703137, 12.272318], [5.696262, 3.425291, 11.381947], [5.696292, 0.853884, 10.609467], [3.796651, 2.552174, 9.725249], [5.69671, 4.250464, 8.84103], [5.69674, 1.679057, 8.068551], [7.596598, 3.40121, 7.178179], [3.796794, 0.854823, 6.261998], [5.696676, 2.574835, 5.630353], [5.696112, 5.08949, 15.005958], [7.596308, 6.773759, 16.189626], [5.696308, 8.497106, 16.848943], [5.696436, 5.937208, 17.716174], [7.596392, 7.662189, 18.619415], [7.596351, 5.10109, 19.439225], [7.596311, 5.938546, 0.831082], [1.896866, 7.663527, 1.734323], [1.896995, 5.103628, 2.601555], [7.596395, 6.826975, 3.260871], [7.59674, 4.263051, 4.444539], [7.596176, 6.777706, 13.820144], [1.896658, 8.497718, 13.188499], [5.696255, 5.951331, 12.272318], [7.596112, 7.673484, 11.381947], [7.596142, 5.102077, 10.609467], [5.696501, 6.800367, 9.725249], [7.59656, 8.498657, 8.84103], [7.59659, 5.92725, 8.068551], [1.897048, 7.649404, 7.178179], [5.696644, 5.103017, 6.261998], [7.596526, 6.823028, 5.630353]]}}, {"cell": "Σ5(210) tilt boundary with one F", "site": "interstitial, 5 neighbours at 2.14–2.40 Å and the next at 2.83", "energy_from_the_grain_eV": -1.447, "k_mesh": [4, 4, 2], "energy_eV": -565339.3143414467, "stress_GPa": [[0.9149, -0.103, -0.0414], [-0.103, 1.4384, 0.1757], [-0.0414, 0.1757, -2.5212]], "total_site_moment_bohr_magnetons": 0.0, "start_made_by": "relaxation in the learned potential PET-OMat", "start_angstrom": {"symbols": ["Rh", "Rh", "Rh", "Rh", "Rh", "Rh", "Rh", "Rh", "Rh", "Rh", "Rh", "Rh", "Rh", "Rh", "Rh", "Rh", "Rh", "Rh", "Rh", "Rh", "Rh", "Rh", "Rh", "Rh", "Rh", "Rh", "Rh", "Rh", "Rh", "Rh", "Rh", "Rh", "Rh", "Rh", "Rh", "Rh", "Rh", "Rh", "Rh", "Rh", "Rh", "Rh", "Rh", "Rh", "Rh", "Rh", "Rh", "Rh", "Rh", "Rh", "Rh", "Rh", "Rh", "Rh", "Rh", "Rh", "Rh", "Rh", "Rh", "Rh", "Rh", "Rh", "Rh", "Rh", "Rh", "Rh", "Rh", "Rh", "Rh", "Rh", "Rh", "Rh", "Rh", "Rh", "Rh", "Rh", "Rh", "Rh", "Rh", "Rh", "Rh", "Rh", "Rh", "Rh", "Rh", "Rh", "Rh", "Rh", "F"], "cell": [[7.5994, 0.0, 0.0], [0.0, 8.496387, 0.0], [1.89985, 0.849639, 19.427952]], "positions": [[7.588527, 0.858852, 15.018159], [1.894613, 2.540811, 16.194573], [7.589328, 4.260216, 16.821881], [7.592647, 1.709832, 17.714081], [1.887331, 3.427968, 18.612577], [9.484393, 0.87122, 19.433189], [1.894409, 1.71409, 0.820201], [3.775436, 3.40851, 1.709108], [3.80122, 0.865581, 2.603076], [1.910037, 2.568249, 3.247482], [1.922173, 8.546408, 4.461443], [1.890648, 2.543917, 13.835405], [3.788594, 4.26624, 13.212222], [7.590866, 1.719235, 12.299737], [1.888177, 3.445258, 11.410916], [1.890117, 0.871037, 10.638039], [7.588394, 2.569299, 9.762937], [1.883162, 4.271885, 8.881549], [1.896142, 1.705226, 8.110921], [3.780832, 3.400671, 7.23539], [7.591799, 0.901956, 6.312306], [1.916215, 2.567342, 5.677281], [1.892332, 5.112263, 15.018469], [3.785644, 6.79296, 16.196956], [1.884866, 8.515435, 16.846701], [1.887615, 5.954303, 17.714567], [3.788669, 7.680002, 18.618436], [3.782002, 5.117519, 19.426987], [3.772804, 5.96286, 0.807344], [5.699123, 7.679443, 1.75503], [5.626195, 5.09764, 2.416905], [3.759205, 6.845373, 3.265445], [3.702161, 4.198698, 4.4645], [3.789161, 6.795402, 13.833315], [5.689251, 8.515294, 13.212879], [1.889182, 5.970649, 12.293443], [3.792902, 7.694512, 11.408308], [3.790772, 5.119579, 10.644076], [1.891223, 6.820724, 9.757248], [3.799539, 8.522798, 8.875273], [3.779244, 5.95433, 8.117723], [5.70007, 7.671775, 7.188402], [1.88697, 5.120878, 6.300651], [3.761178, 6.847193, 5.65297], [3.788167, 0.854679, 15.020442], [5.684759, 2.534476, 16.197275], [3.787927, 4.265798, 16.845006], [3.788535, 1.703147, 17.722116], [5.690797, 3.427174, 18.608956], [5.696439, 0.872794, 19.436126], [5.688907, 1.707361, 0.828311], [7.591721, 3.434069, 1.728559], [7.589947, 0.898026, 2.579478], [5.681928, 2.608109, 3.26433], [5.68872, 8.605897, 4.463192], [5.68943, 2.547344, 13.842237], [7.590955, 4.266499, 13.212589], [3.790088, 1.719509, 12.297937], [5.690851, 3.442385, 11.422169], [5.69327, 0.876107, 10.64164], [3.793072, 2.5678, 9.765846], [5.691964, 4.267697, 8.891216], [5.691656, 1.699877, 8.100938], [7.59437, 3.422676, 7.213579], [3.803366, 0.867214, 6.292033], [5.682591, 2.606392, 5.654379], [5.684594, 5.11188, 15.01521], [7.589079, 6.793046, 16.196817], [5.691077, 8.513095, 16.850552], [5.68792, 5.950926, 17.707198], [7.588389, 7.684888, 18.621312], [7.586703, 5.11556, 19.411259], [7.592626, 5.961857, 0.83046], [1.900466, 7.693374, 1.706591], [1.886374, 5.117885, 2.592269], [7.682509, 6.920859, 3.255203], [7.755451, 3.980933, 4.469508], [7.589516, 6.793582, 13.835371], [1.889757, 8.512589, 13.213414], [5.690207, 5.968436, 12.296971], [7.585131, 7.69492, 11.410355], [7.588335, 5.122642, 10.639556], [5.689848, 6.82523, 9.754856], [7.586184, 8.521485, 8.87759], [7.592876, 5.95416, 8.097893], [1.904631, 7.680822, 7.23987], [5.629308, 5.103502, 6.466762], [7.683105, 6.922428, 5.67364], [6.135504, 5.587403, 4.432231]]}, "relaxed_by_dft_angstrom": {"symbols": ["Rh", "Rh", "Rh", "Rh", "Rh", "Rh", "Rh", "Rh", "Rh", "Rh", "Rh", "Rh", "Rh", "Rh", "Rh", "Rh", "Rh", "Rh", "Rh", "Rh", "Rh", "Rh", "Rh", "Rh", "Rh", "Rh", "Rh", "Rh", "Rh", "Rh", "Rh", "Rh", "Rh", "Rh", "Rh", "Rh", "Rh", "Rh", "Rh", "Rh", "Rh", "Rh", "Rh", "Rh", "Rh", "Rh", "Rh", "Rh", "Rh", "Rh", "Rh", "Rh", "Rh", "Rh", "Rh", "Rh", "Rh", "Rh", "Rh", "Rh", "Rh", "Rh", "Rh", "Rh", "Rh", "Rh", "Rh", "Rh", "Rh", "Rh", "Rh", "Rh", "Rh", "Rh", "Rh", "Rh", "Rh", "Rh", "Rh", "Rh", "Rh", "Rh", "Rh", "Rh", "Rh", "Rh", "Rh", "Rh", "F"], "cell": [[7.5994, 0.0, 0.0], [0.0, 8.496387, 0.0], [1.89985, 0.849639, 19.427952]], "positions": [[7.58788, 0.860357, 15.015957], [1.891428, 2.542077, 16.195456], [7.589052, 4.258617, 16.825681], [7.590766, 1.709415, 17.713978], [1.883988, 3.432507, 18.613002], [9.480768, 0.871294, 19.432233], [1.894124, 1.709174, 0.81962], [3.771391, 3.407637, 1.708016], [3.803401, 0.856905, 2.602083], [1.916541, 2.559389, 3.242893], [1.921554, 8.561382, 4.464468], [1.890924, 2.547341, 13.836041], [3.7896, 4.269289, 13.211864], [7.590803, 1.722326, 12.302055], [1.887363, 3.44915, 11.409718], [1.890171, 0.875677, 10.637686], [7.588314, 2.57413, 9.761663], [1.880648, 4.271994, 8.879196], [1.898684, 1.703019, 8.110536], [3.780565, 3.400507, 7.233816], [7.590988, 0.906767, 6.312121], [1.925647, 2.561687, 5.680895], [1.892461, 5.111719, 15.017079], [3.782112, 6.793095, 16.199808], [1.88177, 8.516523, 16.844301], [1.88453, 5.955197, 17.715793], [3.786743, 7.682137, 18.615969], [3.777559, 5.117149, 19.427609], [3.766199, 5.964089, 0.805109], [5.696304, 7.680711, 1.747371], [5.611114, 5.097539, 2.421915], [3.766716, 6.838375, 3.269303], [3.69898, 4.203799, 4.461346], [3.788462, 6.797539, 13.835754], [5.687866, 8.519725, 13.216069], [1.888192, 5.973427, 12.294775], [3.792301, 7.698544, 11.408325], [3.79203, 5.122212, 10.645241], [1.892189, 6.824669, 9.758986], [3.800414, 8.525015, 8.877824], [3.775964, 5.958773, 8.122244], [5.700913, 7.676337, 7.193497], [1.88859, 5.118177, 6.30523], [3.768969, 6.844811, 5.651932], [3.789058, 0.856488, 15.02061], [5.683564, 2.533597, 16.198765], [3.785161, 4.264814, 16.845794], [3.785747, 1.703744, 17.72204], [5.689024, 3.429931, 18.608229], [5.693728, 0.872961, 19.43253], [5.687749, 1.708185, 0.826642], [7.589784, 3.436203, 1.732443], [7.586084, 0.901143, 2.577931], [5.676859, 2.598512, 3.264129], [5.687972, 8.584205, 4.460463], [5.690025, 2.553487, 13.844215], [7.589982, 4.270529, 13.215836], [3.790231, 1.722465, 12.301101], [5.692378, 3.446522, 11.418873], [5.693542, 0.879534, 10.643514], [3.794098, 2.572682, 9.766449], [5.690503, 4.274841, 8.885033], [5.693469, 1.703654, 8.104532], [7.59261, 3.42811, 7.207157], [3.808346, 0.862351, 6.294502], [5.680349, 2.594661, 5.654642], [5.684769, 5.111777, 15.017059], [7.586988, 6.789951, 16.199101], [5.689132, 8.513406, 16.848862], [5.68638, 5.948781, 17.706163], [7.586022, 7.688698, 18.621136], [7.581139, 5.119873, 19.413207], [7.59286, 5.959884, 0.834345], [1.898623, 7.691294, 1.70825], [1.883149, 5.114569, 2.588987], [7.67682, 6.935343, 3.255177], [7.767474, 3.950358, 4.472391], [7.5895, 6.799303, 13.836955], [1.890682, 8.515315, 13.214208], [5.690195, 5.970894, 12.298189], [7.585759, 7.69932, 11.410382], [7.588257, 5.127001, 10.639092], [5.690898, 6.829232, 9.754345], [7.585687, 8.523881, 8.877278], [7.594445, 5.955872, 8.094271], [1.903524, 7.680828, 7.237421], [5.612838, 5.108206, 6.450643], [7.683825, 6.936512, 5.673582], [6.210014, 5.510844, 4.430412]]}}, {"cell": "Σ5(210) tilt boundary with one F", "site": "interstitial, 2 neighbours at 2.12–2.13 Å and the next at 2.51", "energy_from_the_grain_eV": -1.397, "k_mesh": [4, 4, 2], "energy_eV": -565339.2681815673, "stress_GPa": [[1.154, -0.0126, -0.0022], [-0.0126, 1.7019, 0.1989], [-0.0022, 0.1989, -2.4196]], "total_site_moment_bohr_magnetons": 0.0, "start_made_by": "relaxation in the learned potential PET-OMat", "start_angstrom": {"symbols": ["Rh", "Rh", "Rh", "Rh", "Rh", "Rh", "Rh", "Rh", "Rh", "Rh", "Rh", "Rh", "Rh", "Rh", "Rh", "Rh", "Rh", "Rh", "Rh", "Rh", "Rh", "Rh", "Rh", "Rh", "Rh", "Rh", "Rh", "Rh", "Rh", "Rh", "Rh", "Rh", "Rh", "Rh", "Rh", "Rh", "Rh", "Rh", "Rh", "Rh", "Rh", "Rh", "Rh", "Rh", "Rh", "Rh", "Rh", "Rh", "Rh", "Rh", "Rh", "Rh", "Rh", "Rh", "Rh", "Rh", "Rh", "Rh", "Rh", "Rh", "Rh", "Rh", "Rh", "Rh", "Rh", "Rh", "Rh", "Rh", "Rh", "Rh", "Rh", "Rh", "Rh", "Rh", "Rh", "Rh", "Rh", "Rh", "Rh", "Rh", "Rh", "Rh", "Rh", "Rh", "Rh", "Rh", "Rh", "Rh", "F"], "cell": [[7.5994, 0.0, 0.0], [0.0, 8.496387, 0.0], [1.89985, 0.849639, 19.427952]], "positions": [[7.479998, 1.003158, 15.017237], [1.896989, 2.523601, 16.202951], [7.600026, 4.265259, 16.870027], [7.587839, 1.722929, 17.754449], [1.896777, 3.440339, 18.637539], [9.496766, 0.881783, 19.480579], [1.894363, 1.7187, 0.860605], [3.797696, 3.440943, 1.746688], [3.796771, 0.880376, 2.628105], [1.901002, 2.615308, 3.269908], [1.899242, 8.504427, 4.453783], [1.895444, 2.480292, 13.816213], [3.79554, 4.212598, 13.174509], [7.588246, 1.682127, 12.250417], [1.894791, 3.396728, 11.374381], [1.894986, 0.827843, 10.58939], [7.59782, 2.526862, 9.709435], [1.895024, 4.219997, 8.832252], [1.895133, 1.655769, 8.048643], [3.796214, 3.377981, 7.173243], [7.593716, 0.833381, 6.261442], [1.895464, 2.546021, 5.624431], [1.895236, 4.971855, 14.993769], [3.865291, 6.77902, 16.207995], [1.898748, 8.544523, 17.057753], [1.896419, 5.960931, 17.715332], [3.806953, 7.680292, 18.657671], [3.791784, 5.12398, 19.457562], [3.79686, 5.961052, 0.853941], [5.698091, 7.690241, 1.762369], [5.69971, 5.126469, 2.620883], [3.797468, 6.852013, 3.271174], [3.79692, 4.267275, 4.448117], [3.856137, 6.713005, 13.806196], [5.694902, 8.473487, 13.173293], [1.895316, 5.917174, 12.284917], [3.802467, 7.638767, 11.36264], [3.7897, 5.069539, 10.598781], [1.894931, 6.76683, 9.718104], [3.79285, 8.471669, 8.831209], [3.791809, 5.898462, 8.064819], [5.695559, 7.623737, 7.178072], [1.89481, 5.080639, 6.262037], [3.795736, 6.794115, 5.634897], [3.905643, 0.995273, 15.015459], [5.695753, 2.565855, 16.213504], [3.792058, 4.266093, 16.869694], [3.805708, 1.724184, 17.754957], [5.69614, 3.431384, 18.645885], [5.696909, 0.880899, 19.475434], [5.699138, 1.71883, 0.860444], [7.595971, 3.434929, 1.754595], [7.597217, 0.885208, 2.65014], [5.692704, 2.611455, 3.272513], [5.692481, 8.506686, 4.450736], [5.69424, 2.515769, 13.797862], [7.593885, 4.210928, 13.173702], [3.802228, 1.683265, 12.249263], [5.694047, 3.388951, 11.364472], [5.694978, 0.824721, 10.591983], [3.791314, 2.526981, 9.709037], [5.695167, 4.224095, 8.836509], [5.695236, 1.652086, 8.06284], [7.594622, 3.377564, 7.17307], [3.796446, 0.833345, 6.261909], [5.694681, 2.548439, 5.632462], [5.693566, 5.076282, 15.008098], [7.523803, 6.77676, 16.207647], [5.695352, 8.527457, 16.892706], [5.696475, 5.950872, 17.760921], [7.586791, 7.68031, 18.656568], [7.601421, 5.123959, 19.457307], [7.596346, 5.956597, 0.851135], [1.896202, 7.689917, 1.763009], [1.894663, 5.127825, 2.620389], [7.596223, 6.851857, 3.271132], [7.594434, 4.263955, 4.449335], [7.530311, 6.709401, 13.804542], [1.897106, 8.491689, 13.005962], [5.694234, 5.913081, 12.234049], [7.587358, 7.638574, 11.363381], [7.599312, 5.069544, 10.599011], [5.694552, 6.772393, 9.714864], [7.597354, 8.471699, 8.831409], [7.598165, 5.898709, 8.064578], [1.895583, 7.625316, 7.174657], [5.695642, 5.082918, 6.261887], [7.59412, 6.795434, 5.633375], [1.876484, 7.816464, 15.03896]]}, "relaxed_by_dft_angstrom": {"symbols": ["Rh", "Rh", "Rh", "Rh", "Rh", "Rh", "Rh", "Rh", "Rh", "Rh", "Rh", "Rh", "Rh", "Rh", "Rh", "Rh", "Rh", "Rh", "Rh", "Rh", "Rh", "Rh", "Rh", "Rh", "Rh", "Rh", "Rh", "Rh", "Rh", "Rh", "Rh", "Rh", "Rh", "Rh", "Rh", "Rh", "Rh", "Rh", "Rh", "Rh", "Rh", "Rh", "Rh", "Rh", "Rh", "Rh", "Rh", "Rh", "Rh", "Rh", "Rh", "Rh", "Rh", "Rh", "Rh", "Rh", "Rh", "Rh", "Rh", "Rh", "Rh", "Rh", "Rh", "Rh", "Rh", "Rh", "Rh", "Rh", "Rh", "Rh", "Rh", "Rh", "Rh", "Rh", "Rh", "Rh", "Rh", "Rh", "Rh", "Rh", "Rh", "Rh", "Rh", "Rh", "Rh", "Rh", "Rh", "Rh", "F"], "cell": [[7.5994, 0.0, 0.0], [0.0, 8.496387, 0.0], [1.89985, 0.849639, 19.427952]], "positions": [[7.474657, 1.010919, 15.011901], [1.897013, 2.532744, 16.20419], [7.601142, 4.265977, 16.87153], [7.587963, 1.722885, 17.755193], [1.89664, 3.442149, 18.638392], [9.496593, 0.876705, 19.479976], [1.892692, 1.717287, 0.861501], [3.797295, 3.441179, 1.744643], [3.795266, 0.881793, 2.628053], [1.899365, 2.619942, 3.269595], [1.899757, 8.504257, 4.452536], [1.89543, 2.4893, 13.816957], [3.791795, 4.214239, 13.174571], [7.589079, 1.681116, 12.25306], [1.895244, 3.393898, 11.37281], [1.895456, 0.819423, 10.594302], [7.599227, 2.522403, 9.708726], [1.895333, 4.215496, 8.830418], [1.894869, 1.650614, 8.051651], [3.795761, 3.375777, 7.170448], [7.594867, 0.828319, 6.257444], [1.896296, 2.537681, 5.622044], [1.896376, 4.989913, 14.995574], [3.86201, 6.778342, 16.205507], [1.901027, 8.548365, 17.061211], [1.896124, 5.960392, 17.719944], [3.810872, 7.680865, 18.65824], [3.790768, 5.124302, 19.459784], [3.79649, 5.961408, 0.856835], [5.699109, 7.691916, 1.762999], [5.699429, 5.125497, 2.622809], [3.797527, 6.854267, 3.26966], [3.797581, 4.266453, 4.44592], [3.855671, 6.713882, 13.807999], [5.694685, 8.479202, 13.165176], [1.894844, 5.913964, 12.28232], [3.80614, 7.634798, 11.360924], [3.788689, 5.066557, 10.598188], [1.89536, 6.762077, 9.717217], [3.792311, 8.467567, 8.829408], [3.793072, 5.89247, 8.065752], [5.695657, 7.621204, 7.176838], [1.89557, 5.074294, 6.256456], [3.796201, 6.789472, 5.63377], [3.91254, 1.000463, 15.01408], [5.695831, 2.568354, 16.218574], [3.791048, 4.268193, 16.870037], [3.805263, 1.724304, 17.755225], [5.695945, 3.435839, 18.644301], [5.696433, 0.882182, 19.47733], [5.700302, 1.71727, 0.861012], [7.594786, 3.43652, 1.754577], [7.597378, 0.888598, 2.65142], [5.693123, 2.612992, 3.273308], [5.692499, 8.507285, 4.449081], [5.693872, 2.521572, 13.79712], [7.598037, 4.212209, 13.173417], [3.801541, 1.682831, 12.251791], [5.694644, 3.39082, 11.367843], [5.695476, 0.825519, 10.592421], [3.791115, 2.52253, 9.707998], [5.695467, 4.2183, 8.838261], [5.69628, 1.646598, 8.064113], [7.594702, 3.37449, 7.170932], [3.79588, 0.829117, 6.260047], [5.694716, 2.54356, 5.633088], [5.694019, 5.062179, 14.999907], [7.526727, 6.773415, 16.206705], [5.696397, 8.528965, 16.896181], [5.696051, 5.954763, 17.759262], [7.582775, 7.681909, 18.657037], [7.601878, 5.124588, 19.459646], [7.596147, 5.95379, 0.851426], [1.893964, 7.691994, 1.763793], [1.893614, 5.127776, 2.620843], [7.595422, 6.856304, 3.270663], [7.594433, 4.263952, 4.448553], [7.529603, 6.709629, 13.806075], [1.899914, 8.48929, 13.012197], [5.694518, 5.915563, 12.236471], [7.584524, 7.635315, 11.362351], [7.601092, 5.066918, 10.598692], [5.695172, 6.768608, 9.712481], [7.598331, 8.466757, 8.830011], [7.597688, 5.892141, 8.065038], [1.895622, 7.622552, 7.173321], [5.695583, 5.078108, 6.260324], [7.594508, 6.788486, 5.633025], [1.867495, 7.875591, 15.046705]]}}, {"cell": "Σ5(210) tilt boundary with one F", "site": "in place of one Rh, 0.7 Å from site 1, with like sites only 2.37 Å apart, 6 neighbours at 2.09–2.81 Å and the next at 3.02", "energy_from_the_grain_eV": -1.384, "k_mesh": [4, 4, 2], "energy_eV": -558924.0009455233, "stress_GPa": [[2.9659, -0.2018, 0.3313], [-0.2018, 3.1283, 0.252], [0.3313, 0.252, 0.7306]], "total_site_moment_bohr_magnetons": 0.0, "start_made_by": "relaxation in the learned potential PET-OMat", "start_angstrom": {"symbols": ["Rh", "Rh", "Rh", "Rh", "Rh", "Rh", "Rh", "Rh", "Rh", "Rh", "Rh", "Rh", "Rh", "Rh", "Rh", "Rh", "Rh", "Rh", "Rh", "Rh", "Rh", "Rh", "Rh", "Rh", "Rh", "Rh", "Rh", "Rh", "Rh", "Rh", "Rh", "Rh", "Rh", "Rh", "Rh", "Rh", "Rh", "Rh", "Rh", "Rh", "Rh", "Rh", "Rh", "Rh", "Rh", "Rh", "Rh", "Rh", "Rh", "Rh", "Rh", "Rh", "Rh", "Rh", "Rh", "Rh", "Rh", "Rh", "Rh", "Rh", "Rh", "Rh", "Rh", "Rh", "Rh", "Rh", "Rh", "Rh", "Rh", "Rh", "Rh", "Rh", "Rh", "Rh", "Rh", "F", "Rh", "Rh", "Rh", "Rh", "Rh", "Rh", "Rh", "Rh", "Rh", "Rh", "Rh", "Rh"], "cell": [[7.5994, 0.0, 0.0], [0.0, 8.496387, 0.0], [1.89985, 0.849639, 19.427952]], "positions": [[7.591161, 0.847927, 15.012591], [1.909422, 2.54816, 16.200799], [7.604495, 4.272526, 16.861662], [7.596224, 1.70826, 17.739876], [1.906155, 3.439001, 18.630936], [9.508111, 0.868408, 19.481853], [1.911481, 1.724736, 0.847497], [3.791464, 3.45574, 1.751535], [3.81288, 0.874721, 2.61753], [1.906916, 2.598803, 3.268944], [1.955731, 8.624592, 4.492288], [1.878256, 2.521841, 13.825871], [3.777815, 4.246524, 13.189949], [7.578956, 1.694744, 12.276531], [1.875048, 3.421362, 11.383787], [1.876001, 0.845577, 10.608398], [7.575928, 2.542839, 9.729804], [1.86761, 4.244859, 8.839054], [1.874567, 1.665146, 8.072537], [3.776607, 3.395278, 7.188152], [7.573633, 0.82648, 6.232384], [1.880737, 2.565393, 5.647091], [1.891263, 5.103956, 15.028169], [3.801159, 6.801035, 16.19653], [1.90465, 8.524004, 16.869633], [1.904943, 5.966502, 17.743614], [3.802692, 7.686169, 18.638376], [3.807205, 5.127312, 19.443267], [3.817874, 5.965858, 0.831522], [5.756461, 7.6846, 1.795192], [5.688934, 5.121917, 2.606397], [3.832583, 6.861308, 3.249015], [3.782088, 4.270472, 4.460931], [3.779368, 6.769875, 13.821264], [5.678229, 8.493127, 13.188727], [1.876989, 5.947238, 12.269265], [3.775338, 7.662874, 11.376697], [3.775728, 5.095884, 10.606237], [1.871119, 6.792119, 9.711125], [3.768785, 8.480691, 8.829504], [3.771921, 5.919002, 8.063159], [5.704104, 7.633291, 7.133591], [1.87229, 5.093687, 6.259963], [3.763262, 6.810604, 5.61883], [3.78954, 0.848187, 15.012068], [5.706557, 2.55138, 16.195897], [3.804737, 4.272058, 16.859383], [3.815348, 1.709435, 17.740666], [5.709494, 3.440207, 18.626173], [5.706912, 0.873968, 19.459629], [5.708064, 1.715352, 0.842931], [7.602615, 3.459468, 1.755158], [7.604192, 0.894357, 2.598489], [5.696869, 2.592889, 3.256643], [5.666668, 8.547942, 4.453749], [5.677526, 2.522508, 13.823357], [7.581604, 4.246769, 13.187362], [3.778081, 1.696526, 12.274899], [5.678226, 3.420086, 11.382203], [5.672168, 0.844407, 10.605408], [3.775976, 2.543525, 9.727311], [5.679569, 4.245851, 8.837832], [5.675257, 1.663397, 8.073326], [7.572416, 3.38571, 7.190304], [3.787576, 0.845388, 6.282481], [5.664727, 2.550177, 5.638914], [5.690358, 5.098925, 15.004677], [7.609517, 6.806056, 16.196087], [5.704151, 8.516362, 16.852342], [5.706112, 5.963891, 17.722233], [7.61024, 7.686404, 18.646593], [7.608597, 5.128477, 19.455398], [7.597499, 5.971002, 0.858986], [1.910991, 7.713321, 1.741228], [1.95592, 5.114508, 2.578747], [8.200066, 6.554667, 3.518466], [7.539998, 4.07452, 4.525889], [7.576663, 6.768791, 13.820991], [1.881526, 8.49233, 13.190501], [5.680277, 5.946271, 12.267406], [7.575064, 7.665094, 11.377926], [7.575299, 5.101412, 10.583411], [5.677176, 6.793497, 9.708017], [7.574844, 8.486711, 8.829395], [7.572445, 5.945485, 7.994091], [1.852555, 7.637991, 7.137125], [5.658557, 5.087473, 6.247553], [7.525263, 6.780281, 5.465688]]}, "relaxed_by_dft_angstrom": {"symbols": ["Rh", "Rh", "Rh", "Rh", "Rh", "Rh", "Rh", "Rh", "Rh", "Rh", "Rh", "Rh", "Rh", "Rh", "Rh", "Rh", "Rh", "Rh", "Rh", "Rh", "Rh", "Rh", "Rh", "Rh", "Rh", "Rh", "Rh", "Rh", "Rh", "Rh", "Rh", "Rh", "Rh", "Rh", "Rh", "Rh", "Rh", "Rh", "Rh", "Rh", "Rh", "Rh", "Rh", "Rh", "Rh", "Rh", "Rh", "Rh", "Rh", "Rh", "Rh", "Rh", "Rh", "Rh", "Rh", "Rh", "Rh", "Rh", "Rh", "Rh", "Rh", "Rh", "Rh", "Rh", "Rh", "Rh", "Rh", "Rh", "Rh", "Rh", "Rh", "Rh", "Rh", "Rh", "Rh", "F", "Rh", "Rh", "Rh", "Rh", "Rh", "Rh", "Rh", "Rh", "Rh", "Rh", "Rh", "Rh"], "cell": [[7.5994, 0.0, 0.0], [0.0, 8.496387, 0.0], [1.89985, 0.849639, 19.427952]], "positions": [[7.595216, 0.848243, 15.013524], [1.91384, 2.55029, 16.203093], [7.606009, 4.271854, 16.863549], [7.595347, 1.707199, 17.742773], [1.907427, 3.443365, 18.630138], [9.508186, 0.870128, 19.482586], [1.908174, 1.725237, 0.849104], [3.793995, 3.459837, 1.748994], [3.819211, 0.876924, 2.612815], [1.916311, 2.6008, 3.268842], [1.953165, 8.622264, 4.485286], [1.876066, 2.519687, 13.826443], [3.776994, 4.24665, 13.187993], [7.578029, 1.693362, 12.278728], [1.873213, 3.420927, 11.3825], [1.873347, 0.844856, 10.607985], [7.574584, 2.542437, 9.726288], [1.8662, 4.241668, 8.837013], [1.872609, 1.660279, 8.070429], [3.770522, 3.391509, 7.184359], [7.568826, 0.823562, 6.235778], [1.872672, 2.560168, 5.645661], [1.891161, 5.099665, 15.025898], [3.806821, 6.803488, 16.197614], [1.906879, 8.527606, 16.868462], [1.906898, 5.964728, 17.732441], [3.801423, 7.686744, 18.640108], [3.808213, 5.128595, 19.439452], [3.823607, 5.970813, 0.8308], [5.775699, 7.682713, 1.812095], [5.699644, 5.128915, 2.608524], [3.839065, 6.863653, 3.250075], [3.777049, 4.271188, 4.464888], [3.77522, 6.768098, 13.822147], [5.676945, 8.49238, 13.18704], [1.874386, 5.946542, 12.269998], [3.77389, 7.662442, 11.375964], [3.773529, 5.09512, 10.605243], [1.869438, 6.792814, 9.70861], [3.766953, 8.479802, 8.828775], [3.767507, 5.915928, 8.063263], [5.70123, 7.635011, 7.130826], [1.865466, 5.092659, 6.250702], [3.756998, 6.804229, 5.619723], [3.788235, 0.846344, 15.009669], [5.71051, 2.55107, 16.194493], [3.808011, 4.270787, 16.855476], [3.82007, 1.709025, 17.742442], [5.711343, 3.44704, 18.628208], [5.709155, 0.874595, 19.456758], [5.711406, 1.714154, 0.844538], [7.605512, 3.46749, 1.75707], [7.606392, 0.894692, 2.599842], [5.70104, 2.599914, 3.25456], [5.670965, 8.54635, 4.452427], [5.674401, 2.522704, 13.824588], [7.578568, 4.246305, 13.185631], [3.776138, 1.694799, 12.277129], [5.676828, 3.418822, 11.381297], [5.669412, 0.8427, 10.604081], [3.773871, 2.542655, 9.728129], [5.675814, 4.241698, 8.835643], [5.671939, 1.658835, 8.071229], [7.568359, 3.387976, 7.18345], [3.778899, 0.842365, 6.277451], [5.656955, 2.547018, 5.636151], [5.690658, 5.098792, 15.004374], [7.61203, 6.808042, 16.19615], [5.706897, 8.514906, 16.852651], [5.71015, 5.969275, 17.726252], [7.617547, 7.688285, 18.65186], [7.611656, 5.130117, 19.455725], [7.60359, 5.965856, 0.865113], [1.908071, 7.716058, 1.745468], [1.963388, 5.114996, 2.572592], [8.243541, 6.584416, 3.529021], [7.530715, 4.094192, 4.530311], [7.573167, 6.768181, 13.821248], [1.879246, 8.491447, 13.19016], [5.677588, 5.945586, 12.267406], [7.572444, 7.664432, 11.377069], [7.573732, 5.099519, 10.584555], [5.674559, 6.792348, 9.704333], [7.573068, 8.48509, 8.826292], [7.569621, 5.935031, 8.00544], [1.847615, 7.635193, 7.132459], [5.649101, 5.079711, 6.255473], [7.503253, 6.764316, 5.476265]]}}, {"cell": "clean Σ9(221) tilt boundary", "k_mesh": [4, 4, 2], "energy_eV": -615856.3910071611, "stress_GPa": [[0.2942, -0.0, -0.0], [-0.0, -0.4854, -0.0], [-0.0, -0.0, -0.7075]], "total_site_moment_bohr_magnetons": 0.0, "start_made_by": "relaxation in the learned potential PET-OMat", "start_angstrom": {"symbols": ["Rh", "Rh", "Rh", "Rh", "Rh", "Rh", "Rh", "Rh", "Rh", "Rh", "Rh", "Rh", "Rh", "Rh", "Rh", "Rh", "Rh", "Rh", "Rh", "Rh", "Rh", "Rh", "Rh", "Rh", "Rh", "Rh", "Rh", "Rh", "Rh", "Rh", "Rh", "Rh", "Rh", "Rh", "Rh", "Rh", "Rh", "Rh", "Rh", "Rh", "Rh", "Rh", "Rh", "Rh", "Rh", "Rh", "Rh", "Rh", "Rh", "Rh", "Rh", "Rh", "Rh", "Rh", "Rh", "Rh", "Rh", "Rh", "Rh", "Rh", "Rh", "Rh", "Rh", "Rh", "Rh", "Rh", "Rh", "Rh", "Rh", "Rh", "Rh", "Rh", "Rh", "Rh", "Rh", "Rh", "Rh", "Rh", "Rh", "Rh", "Rh", "Rh", "Rh", "Rh", "Rh", "Rh", "Rh", "Rh", "Rh", "Rh", "Rh", "Rh", "Rh", "Rh", "Rh", "Rh"], "cell": [[8.060381, -0.0, -0.0], [-0.0, 8.060381, -0.0], [0.0, 0.0, 20.782022]], "positions": [[3.3586, 7.579174, 16.051456], [4.701997, 1.852554, 16.621307], [3.3586, 4.03587, 17.299337], [4.701997, 6.291034, 17.965432], [3.3586, 0.482644, 18.555604], [4.701997, 2.700612, 19.188815], [3.3586, 4.92499, 19.835748], [4.701997, 7.198304, 20.455529], [0.671807, 1.362302, 0.320441], [2.015203, 3.58027, 0.953652], [0.671807, 5.832261, 1.543824], [2.015203, 0.027043, 2.209919], [0.671807, 2.21036, 2.887949], [2.015203, 4.54412, 3.4578], [0.671807, 6.694467, 4.010562], [2.015203, 2.664277, 5.107683], [2.015203, 5.428828, 15.498694], [3.3586, 1.398637, 14.401573], [2.015203, 3.548984, 13.848811], [3.3586, 5.882744, 13.27896], [2.015203, 8.066061, 12.600929], [3.3586, 2.260843, 11.934835], [2.015203, 4.512834, 11.344663], [3.3586, 6.730802, 10.711452], [2.015203, 0.8948, 10.064519], [3.3586, 3.168114, 9.444737], [2.015203, 5.392493, 8.797804], [3.3586, 7.61046, 8.164593], [2.015203, 1.80207, 7.574421], [3.3586, 4.057234, 6.908327], [2.015203, 6.240551, 6.230296], [3.3586, 0.51393, 5.660445], [6.045394, 7.579174, 16.051456], [7.388791, 1.852554, 16.621307], [6.045394, 4.03587, 17.299337], [7.388791, 6.291034, 17.965432], [6.045394, 0.482644, 18.555604], [7.388791, 2.700612, 19.188815], [6.045394, 4.92499, 19.835748], [7.388791, 7.198304, 20.455529], [3.3586, 1.362302, 0.320441], [4.701997, 3.58027, 0.953652], [3.3586, 5.832261, 1.543824], [4.701997, 0.027043, 2.209919], [3.3586, 2.21036, 2.887949], [4.701997, 4.54412, 3.4578], [3.3586, 6.694467, 4.010562], [4.701997, 2.664277, 5.107683], [4.701997, 5.428828, 15.498694], [6.045394, 1.398637, 14.401573], [4.701997, 3.548984, 13.848811], [6.045394, 5.882744, 13.27896], [4.701997, 8.066061, 12.600929], [6.045394, 2.260843, 11.934835], [4.701997, 4.512834, 11.344663], [6.045394, 6.730802, 10.711452], [4.701997, 0.8948, 10.064519], [6.045394, 3.168114, 9.444737], [4.701997, 5.392493, 8.797804], [6.045394, 7.61046, 8.164593], [4.701997, 1.80207, 7.574421], [6.045394, 4.057234, 6.908327], [4.701997, 6.240551, 6.230296], [6.045394, 0.51393, 5.660445], [0.671807, 7.579174, 16.051456], [2.015203, 1.852554, 16.621307], [0.671807, 4.03587, 17.299337], [2.015203, 6.291034, 17.965432], [0.671807, 0.482644, 18.555604], [2.015203, 2.700612, 19.188815], [0.671807, 4.92499, 19.835748], [2.015203, 7.198304, 20.455529], [6.045394, 1.362302, 0.320441], [7.388791, 3.58027, 0.953652], [6.045394, 5.832261, 1.543824], [7.388791, 0.027043, 2.209919], [6.045394, 2.21036, 2.887949], [7.388791, 4.54412, 3.4578], [6.045394, 6.694467, 4.010562], [7.388791, 2.664277, 5.107683], [7.388791, 5.428828, 15.498694], [0.671807, 1.398637, 14.401573], [7.388791, 3.548984, 13.848811], [0.671807, 5.882744, 13.27896], [7.388791, 8.066061, 12.600929], [0.671807, 2.260843, 11.934835], [7.388791, 4.512834, 11.344663], [0.671807, 6.730802, 10.711452], [7.388791, 0.8948, 10.064519], [0.671807, 3.168114, 9.444737], [7.388791, 5.392493, 8.797804], [0.671807, 7.61046, 8.164593], [7.388791, 1.80207, 7.574421], [0.671807, 4.057234, 6.908327], [7.388791, 6.240551, 6.230296], [0.671807, 0.51393, 5.660445]]}, "relaxed_by_dft_angstrom": {"symbols": ["Rh", "Rh", "Rh", "Rh", "Rh", "Rh", "Rh", "Rh", "Rh", "Rh", "Rh", "Rh", "Rh", "Rh", "Rh", "Rh", "Rh", "Rh", "Rh", "Rh", "Rh", "Rh", "Rh", "Rh", "Rh", "Rh", "Rh", "Rh", "Rh", "Rh", "Rh", "Rh", "Rh", "Rh", "Rh", "Rh", "Rh", "Rh", "Rh", "Rh", "Rh", "Rh", "Rh", "Rh", "Rh", "Rh", "Rh", "Rh", "Rh", "Rh", "Rh", "Rh", "Rh", "Rh", "Rh", "Rh", "Rh", "Rh", "Rh", "Rh", "Rh", "Rh", "Rh", "Rh", "Rh", "Rh", "Rh", "Rh", "Rh", "Rh", "Rh", "Rh", "Rh", "Rh", "Rh", "Rh", "Rh", "Rh", "Rh", "Rh", "Rh", "Rh", "Rh", "Rh", "Rh", "Rh", "Rh", "Rh", "Rh", "Rh", "Rh", "Rh", "Rh", "Rh", "Rh", "Rh"], "cell": [[8.060381, 0.0, 0.0], [0.0, 8.060381, 0.0], [0.0, 0.0, 20.782022]], "positions": [[3.3586, 7.581341, 16.048625], [4.701997, 1.863163, 16.630248], [3.3586, 4.046292, 17.308897], [4.701997, 6.29341, 17.966564], [3.3586, 0.483321, 18.555436], [4.701997, 2.701338, 19.191984], [3.3586, 4.923671, 19.841101], [4.701997, 7.199623, 20.450177], [0.671807, 1.361575, 0.317271], [2.015203, 3.579593, 0.95382], [0.671807, 5.829884, 1.542692], [2.015203, 0.016621, 2.200359], [0.671807, 2.199751, 2.879008], [2.015203, 4.541954, 3.460631], [0.671807, 6.699629, 4.013869], [2.015203, 2.669439, 5.104376], [2.015203, 5.423666, 15.495387], [3.3586, 1.393475, 14.40488], [2.015203, 3.551151, 13.851642], [3.3586, 5.893353, 13.270019], [2.015203, 8.076483, 12.59137], [3.3586, 2.26322, 11.933703], [2.015203, 4.513511, 11.344831], [3.3586, 6.731529, 10.708282], [2.015203, 0.893481, 10.059166], [3.3586, 3.169433, 9.45009], [2.015203, 5.391766, 8.800973], [3.3586, 7.609784, 8.164425], [2.015203, 1.799694, 7.575553], [3.3586, 4.046812, 6.917886], [2.015203, 6.229941, 6.239237], [3.3586, 0.511763, 5.657614], [6.045394, 7.581341, 16.048625], [7.388791, 1.863163, 16.630248], [6.045394, 4.046292, 17.308897], [7.388791, 6.29341, 17.966564], [6.045394, 0.483321, 18.555436], [7.388791, 2.701338, 19.191984], [6.045394, 4.923671, 19.841101], [7.388791, 7.199623, 20.450177], [3.3586, 1.361575, 0.317271], [4.701997, 3.579593, 0.95382], [3.3586, 5.829884, 1.542692], [4.701997, 0.016621, 2.200359], [3.3586, 2.199751, 2.879008], [4.701997, 4.541954, 3.460631], [3.3586, 6.699629, 4.013869], [4.701997, 2.669439, 5.104376], [4.701997, 5.423666, 15.495387], [6.045394, 1.393475, 14.40488], [4.701997, 3.551151, 13.851642], [6.045394, 5.893353, 13.270019], [4.701997, 8.076483, 12.59137], [6.045394, 2.26322, 11.933703], [4.701997, 4.513511, 11.344831], [6.045394, 6.731529, 10.708282], [4.701997, 0.893481, 10.059166], [6.045394, 3.169433, 9.45009], [4.701997, 5.391766, 8.800973], [6.045394, 7.609784, 8.164425], [4.701997, 1.799694, 7.575553], [6.045394, 4.046812, 6.917886], [4.701997, 6.229941, 6.239237], [6.045394, 0.511763, 5.657614], [0.671807, 7.581341, 16.048625], [2.015203, 1.863163, 16.630248], [0.671807, 4.046292, 17.308897], [2.015203, 6.29341, 17.966564], [0.671807, 0.483321, 18.555436], [2.015203, 2.701338, 19.191984], [0.671807, 4.923671, 19.841101], [2.015203, 7.199623, 20.450177], [6.045394, 1.361575, 0.317271], [7.388791, 3.579593, 0.95382], [6.045394, 5.829884, 1.542692], [7.388791, 0.016621, 2.200359], [6.045394, 2.199751, 2.879008], [7.388791, 4.541954, 3.460631], [6.045394, 6.699629, 4.013869], [7.388791, 2.669439, 5.104376], [7.388791, 5.423666, 15.495387], [0.671807, 1.393475, 14.40488], [7.388791, 3.551151, 13.851642], [0.671807, 5.893353, 13.270019], [7.388791, 8.076483, 12.59137], [0.671807, 2.26322, 11.933703], [7.388791, 4.513511, 11.344831], [0.671807, 6.731529, 10.708282], [7.388791, 0.893481, 10.059166], [0.671807, 3.169433, 9.45009], [7.388791, 5.391766, 8.800973], [0.671807, 7.609784, 8.164425], [7.388791, 1.799694, 7.575553], [0.671807, 4.046812, 6.917886], [7.388791, 6.229941, 6.239237], [0.671807, 0.511763, 5.657614]]}}, {"cell": "Σ9(221) tilt boundary with one F", "site": "in place of one Rh, 0.6 Å from site 2, with like sites only 2.69 Å apart, 1 neighbour at 2.05 Å and the next at 2.46", "energy_from_the_grain_eV": -1.22, "k_mesh": [4, 4, 2], "energy_eV": -610248.2707737044, "stress_GPa": [[0.7224, -0.0, 0.0], [-0.0, -0.1714, -0.4657], [0.0, -0.4657, -0.0023]], "total_site_moment_bohr_magnetons": 0.0, "start_made_by": "relaxation in the learned potential PET-OMat", "start_angstrom": {"symbols": ["Rh", "Rh", "Rh", "Rh", "Rh", "Rh", "Rh", "Rh", "Rh", "Rh", "Rh", "Rh", "Rh", "Rh", "Rh", "Rh", "Rh", "Rh", "Rh", "Rh", "Rh", "Rh", "Rh", "Rh", "Rh", "Rh", "Rh", "Rh", "Rh", "Rh", "Rh", "Rh", "Rh", "Rh", "Rh", "Rh", "Rh", "Rh", "Rh", "Rh", "Rh", "Rh", "Rh", "Rh", "Rh", "Rh", "Rh", "Rh", "Rh", "Rh", "Rh", "Rh", "Rh", "Rh", "Rh", "Rh", "Rh", "Rh", "Rh", "Rh", "Rh", "Rh", "Rh", "Rh", "F", "Rh", "Rh", "Rh", "Rh", "Rh", "Rh", "Rh", "Rh", "Rh", "Rh", "Rh", "Rh", "Rh", "Rh", "Rh", "Rh", "Rh", "Rh", "Rh", "Rh", "Rh", "Rh", "Rh", "Rh", "Rh", "Rh", "Rh", "Rh", "Rh", "Rh", "Rh"], "cell": [[8.060381, 0.0, 0.0], [0.0, 8.060381, 0.0], [0.0, 0.0, 20.782022]], "positions": [[3.388469, 7.614794, 16.107318], [4.702941, 1.922023, 16.618974], [3.351252, 4.106085, 17.291602], [4.702941, 6.311166, 17.984576], [3.347798, 0.536889, 18.551131], [4.702941, 2.757355, 19.179295], [3.354385, 4.972787, 19.850085], [4.702941, 7.244583, 20.453034], [0.672751, 1.41369, 0.314166], [2.01655, 3.62929, 0.962123], [0.672751, 5.871935, 1.550988], [2.017083, 0.059362, 2.202967], [0.672751, 2.246836, 2.856313], [2.015756, 4.572387, 3.494112], [0.672751, 6.738519, 4.014634], [2.014643, 2.640748, 5.103336], [1.976978, 5.510104, 15.49959], [3.361664, 1.339113, 14.417162], [2.008569, 3.494099, 13.95507], [3.352924, 5.835707, 13.268946], [2.018463, 8.027979, 12.59493], [3.358136, 2.228536, 11.964883], [2.022182, 4.457062, 11.361671], [3.35857, 6.687639, 10.719771], [2.013148, 0.861008, 10.082955], [3.360352, 3.131973, 9.466805], [2.016321, 5.352558, 8.808456], [3.359622, 7.574695, 8.181373], [2.015741, 1.772016, 7.595568], [3.360076, 4.013043, 6.92753], [2.01592, 6.192526, 6.234785], [3.358745, 0.492621, 5.694302], [6.017413, 7.614794, 16.107318], [7.371278, 1.95564, 16.619043], [6.05463, 4.106085, 17.291602], [7.400293, 6.350352, 17.974138], [6.058084, 0.536889, 18.551131], [7.391834, 2.754806, 19.188073], [6.051498, 4.972787, 19.850085], [7.39433, 7.250872, 20.448043], [3.359226, 1.410329, 0.314011], [4.702941, 3.637869, 0.937466], [3.357915, 5.872091, 1.553978], [4.702941, 0.060336, 2.201663], [3.362175, 2.24907, 2.865658], [4.702941, 4.570164, 3.485066], [3.35991, 6.737267, 4.015147], [4.702941, 2.642022, 5.10292], [4.702941, 5.467523, 15.490132], [6.044218, 1.339113, 14.417162], [4.702941, 3.521684, 13.902733], [6.052958, 5.835707, 13.268946], [4.702941, 8.026673, 12.609385], [6.047746, 2.228536, 11.964883], [4.702941, 4.464407, 11.359529], [6.047312, 6.687639, 10.719771], [4.702941, 0.859777, 10.082497], [6.04553, 3.131973, 9.466805], [4.702941, 5.354463, 8.809729], [6.04626, 7.574695, 8.181373], [4.702941, 1.769447, 7.591622], [6.045806, 4.013043, 6.92753], [4.702941, 6.195791, 6.236065], [6.047137, 0.492621, 5.694302], [0.672751, 7.562075, 15.454962], [2.034605, 1.95564, 16.619043], [0.672751, 4.124546, 17.320386], [2.005589, 6.350352, 17.974138], [0.672751, 0.53808, 18.519323], [2.014048, 2.754806, 19.188073], [0.672751, 4.973175, 19.848609], [2.011553, 7.250872, 20.448043], [6.046656, 1.410329, 0.314011], [7.389332, 3.62929, 0.962123], [6.047967, 5.872091, 1.553978], [7.388799, 0.059362, 2.202967], [6.043707, 2.24907, 2.865658], [7.390126, 4.572387, 3.494112], [6.045972, 6.737267, 4.015147], [7.391239, 2.640748, 5.103336], [7.428904, 5.510104, 15.49959], [0.672751, 1.293159, 14.486223], [7.397313, 3.494099, 13.95507], [0.672751, 5.787525, 13.216037], [7.387419, 8.027979, 12.59493], [0.672751, 2.230456, 12.000878], [7.3837, 4.457062, 11.361671], [0.672751, 6.68632, 10.714171], [7.392735, 0.861008, 10.082955], [0.672751, 3.127596, 9.482217], [7.389562, 5.352558, 8.808456], [0.672751, 7.573905, 8.179416], [7.390141, 1.772016, 7.595568], [0.672751, 4.01057, 6.932656], [7.389962, 6.192526, 6.234785], [0.672751, 0.492532, 5.694336]]}, "relaxed_by_dft_angstrom": {"symbols": ["Rh", "Rh", "Rh", "Rh", "Rh", "Rh", "Rh", "Rh", "Rh", "Rh", "Rh", "Rh", "Rh", "Rh", "Rh", "Rh", "Rh", "Rh", "Rh", "Rh", "Rh", "Rh", "Rh", "Rh", "Rh", "Rh", "Rh", "Rh", "Rh", "Rh", "Rh", "Rh", "Rh", "Rh", "Rh", "Rh", "Rh", "Rh", "Rh", "Rh", "Rh", "Rh", "Rh", "Rh", "Rh", "Rh", "Rh", "Rh", "Rh", "Rh", "Rh", "Rh", "Rh", "Rh", "Rh", "Rh", "Rh", "Rh", "Rh", "Rh", "Rh", "Rh", "Rh", "Rh", "F", "Rh", "Rh", "Rh", "Rh", "Rh", "Rh", "Rh", "Rh", "Rh", "Rh", "Rh", "Rh", "Rh", "Rh", "Rh", "Rh", "Rh", "Rh", "Rh", "Rh", "Rh", "Rh", "Rh", "Rh", "Rh", "Rh", "Rh", "Rh", "Rh", "Rh", "Rh"], "cell": [[8.060381, 0.0, 0.0], [0.0, 8.060381, 0.0], [0.0, 0.0, 20.782022]], "positions": [[3.382482, 7.600131, 16.08404], [4.702941, 1.908502, 16.627542], [3.349574, 4.093899, 17.301405], [4.702941, 6.309224, 17.974455], [3.343741, 0.522046, 18.551498], [4.702941, 2.742289, 19.182988], [3.356708, 4.968416, 19.844847], [4.702941, 7.23971, 20.449968], [0.672751, 1.408973, 0.325741], [2.016341, 3.621698, 0.96214], [0.672751, 5.871416, 1.545763], [2.017505, 0.051554, 2.207066], [0.672751, 2.238993, 2.865577], [2.014768, 4.56446, 3.474575], [0.672751, 6.724163, 4.019428], [2.015247, 2.656847, 5.108102], [1.97456, 5.488245, 15.50402], [3.359469, 1.363471, 14.419714], [2.015104, 3.516075, 13.926359], [3.352593, 5.84575, 13.277646], [2.01747, 8.033764, 12.603312], [3.359763, 2.224906, 11.960758], [2.023356, 4.466989, 11.36072], [3.359246, 6.696636, 10.725303], [2.012576, 0.865436, 10.081123], [3.359401, 3.135944, 9.467167], [2.016549, 5.360001, 8.81452], [3.359027, 7.582617, 8.180239], [2.016132, 1.775155, 7.595183], [3.360563, 4.022887, 6.930838], [2.015698, 6.203811, 6.244919], [3.359294, 0.50134, 5.680468], [6.0234, 7.600131, 16.08404], [7.376838, 1.931693, 16.628263], [6.056309, 4.093899, 17.301405], [7.40381, 6.345984, 17.967712], [6.062141, 0.522046, 18.551498], [7.390756, 2.743113, 19.195381], [6.049175, 4.968416, 19.844847], [7.396504, 7.244696, 20.44639], [3.360033, 1.400616, 0.31897], [4.702941, 3.630439, 0.935884], [3.358952, 5.870826, 1.551096], [4.702941, 0.054602, 2.207548], [3.362454, 2.241759, 2.874132], [4.702941, 4.560487, 3.471885], [3.359315, 6.722324, 4.019818], [4.702941, 2.657163, 5.10936], [4.702941, 5.455108, 15.49667], [6.046413, 1.363471, 14.419714], [4.702941, 3.536154, 13.883877], [6.05329, 5.84575, 13.277646], [4.702941, 8.034731, 12.614011], [6.04612, 2.224906, 11.960758], [4.702941, 4.47265, 11.358793], [6.046636, 6.696636, 10.725303], [4.702941, 0.86483, 10.079507], [6.046482, 3.135944, 9.467167], [4.702941, 5.363544, 8.816978], [6.046856, 7.582617, 8.180239], [4.702941, 1.771077, 7.590051], [6.045319, 4.022887, 6.930838], [4.702941, 6.206035, 6.243578], [6.046588, 0.50134, 5.680468], [0.672751, 7.572951, 15.451049], [2.029044, 1.931693, 16.628263], [0.672751, 4.105289, 17.323847], [2.002072, 6.345984, 17.967712], [0.672751, 0.527099, 18.513209], [2.015126, 2.743113, 19.195381], [0.672751, 4.965167, 19.846381], [2.009379, 7.244696, 20.44639], [6.04585, 1.400616, 0.31897], [7.389542, 3.621698, 0.96214], [6.046931, 5.870826, 1.551096], [7.388378, 0.051554, 2.207066], [6.043428, 2.241759, 2.874132], [7.391114, 4.56446, 3.474575], [6.046568, 6.722324, 4.019818], [7.390635, 2.656847, 5.108102], [7.431323, 5.488245, 15.50402], [0.672751, 1.323372, 14.482739], [7.390778, 3.516075, 13.926359], [0.672751, 5.806939, 13.225356], [7.388412, 8.033764, 12.603312], [0.672751, 2.232513, 12.001675], [7.382527, 4.466989, 11.36072], [0.672751, 6.695238, 10.720422], [7.393306, 0.865436, 10.081123], [0.672751, 3.132879, 9.481815], [7.389334, 5.360001, 8.81452], [0.672751, 7.582107, 8.181826], [7.38975, 1.775155, 7.595183], [0.672751, 4.021006, 6.93446], [7.390184, 6.203811, 6.244919], [0.672751, 0.502268, 5.681289]]}}, {"cell": "Σ9(221) tilt boundary with one F", "site": "in place of one Rh, 0.9 Å from site 1, with like sites only 2.69 Å apart, 3 neighbours at 2.07–2.23 Å and the next at 2.87", "energy_from_the_grain_eV": -1.088, "k_mesh": [4, 4, 2], "energy_eV": -610248.1379558817, "stress_GPa": [[0.4266, -0.0, 0.0], [-0.0, -0.0743, 0.6497], [0.0, 0.6497, 0.0088]], "total_site_moment_bohr_magnetons": 0.0, "start_made_by": "relaxation in the learned potential PET-OMat", "start_angstrom": {"symbols": ["Rh", "Rh", "Rh", "Rh", "Rh", "Rh", "Rh", "Rh", "Rh", "Rh", "Rh", "Rh", "Rh", "Rh", "Rh", "Rh", "F", "Rh", "Rh", "Rh", "Rh", "Rh", "Rh", "Rh", "Rh", "Rh", "Rh", "Rh", "Rh", "Rh", "Rh", "Rh", "Rh", "Rh", "Rh", "Rh", "Rh", "Rh", "Rh", "Rh", "Rh", "Rh", "Rh", "Rh", "Rh", "Rh", "Rh", "Rh", "Rh", "Rh", "Rh", "Rh", "Rh", "Rh", "Rh", "Rh", "Rh", "Rh", "Rh", "Rh", "Rh", "Rh", "Rh", "Rh", "Rh", "Rh", "Rh", "Rh", "Rh", "Rh", "Rh", "Rh", "Rh", "Rh", "Rh", "Rh", "Rh", "Rh", "Rh", "Rh", "Rh", "Rh", "Rh", "Rh", "Rh", "Rh", "Rh", "Rh", "Rh", "Rh", "Rh", "Rh", "Rh", "Rh", "Rh", "Rh"], "cell": [[8.060381, 0.0, 0.0], [0.0, 8.060381, 0.0], [0.0, 0.0, 20.782022]], "positions": [[3.326444, 7.4823, 15.946875], [4.697889, 1.790407, 16.650543], [3.390514, 3.99607, 17.331667], [4.69095, 6.269884, 17.935482], [3.362373, 0.427946, 18.55304], [4.688751, 2.68493, 19.178944], [3.359809, 4.899691, 19.831815], [4.704836, 7.172067, 20.448038], [0.667069, 1.339158, 0.323164], [2.016147, 3.55956, 0.953965], [0.671815, 5.810687, 1.539745], [2.016147, -0.008953, 2.179542], [0.673016, 2.179159, 2.88844], [2.016147, 4.539534, 3.452016], [0.672285, 6.695908, 4.021674], [2.016147, 2.700137, 5.112921], [2.016147, 4.509605, 15.662137], [3.34385, 1.463498, 14.435085], [2.016147, 3.663685, 13.79001], [3.339624, 5.992718, 13.358611], [2.016147, 8.139474, 12.615881], [3.348975, 2.324614, 11.947873], [2.016147, 4.602246, 11.370803], [3.360572, 6.794194, 10.724719], [2.016147, 0.95021, 10.072103], [3.357749, 3.224516, 9.46132], [2.016147, 5.443639, 8.813501], [3.358808, 7.659865, 8.180596], [2.016147, 1.844063, 7.581918], [3.358683, 4.089889, 6.92572], [2.016147, 6.275456, 6.252379], [3.359586, 0.540334, 5.657004], [6.046338, 7.577667, 16.005821], [7.394786, 1.790407, 16.650543], [6.046338, 3.972005, 17.284195], [7.401726, 6.269884, 17.935482], [6.046338, 0.439629, 18.557863], [7.403924, 2.68493, 19.178944], [6.046338, 4.907256, 19.828304], [7.387839, 7.172067, 20.448038], [3.365225, 1.339158, 0.323164], [4.704883, 3.558349, 0.949351], [3.36048, 5.810687, 1.539745], [4.704083, -0.00103, 2.202049], [3.359279, 2.179159, 2.88844], [4.701916, 4.53611, 3.445801], [3.36001, 6.695908, 4.021674], [4.702256, 2.702389, 5.113424], [4.74661, 5.406041, 15.49877], [6.046338, 1.46641, 14.419654], [4.702737, 3.607567, 13.820736], [6.046338, 5.972063, 13.281864], [4.703514, 8.141968, 12.608059], [6.046338, 2.320321, 11.930136], [4.703073, 4.58534, 11.357296], [6.046338, 6.795963, 10.719674], [4.701744, 0.950719, 10.072247], [6.046338, 3.22542, 9.457351], [4.702284, 5.443648, 8.812929], [6.046338, 7.658475, 8.16983], [4.703418, 1.84529, 7.584192], [6.046338, 4.090613, 6.924186], [4.702001, 6.278341, 6.258502], [6.046338, 0.542585, 5.650963], [0.70585, 7.4823, 15.946875], [2.016147, 1.74036, 16.694749], [0.64178, 3.99607, 17.331667], [2.016147, 6.282243, 17.948626], [0.669921, 0.427946, 18.55304], [2.016147, 2.657733, 19.205123], [0.672485, 4.899691, 19.831815], [2.016147, 7.166288, 20.439966], [6.046338, 1.343449, 0.303678], [7.387793, 3.558349, 0.949351], [6.046338, 5.810621, 1.541606], [7.388592, -0.00103, 2.202049], [6.046338, 2.180601, 2.887662], [7.39076, 4.53611, 3.445801], [6.046338, 6.689552, 4.023278], [7.39042, 2.702389, 5.113424], [7.346065, 5.406041, 15.49877], [0.688445, 1.463498, 14.435085], [7.389938, 3.607567, 13.820736], [0.692671, 5.992718, 13.358611], [7.389161, 8.141968, 12.608059], [0.683319, 2.324614, 11.947873], [7.389603, 4.58534, 11.357296], [0.671723, 6.794194, 10.724719], [7.390931, 0.950719, 10.072247], [0.674546, 3.224516, 9.46132], [7.390392, 5.443648, 8.812929], [0.673487, 7.659865, 8.180596], [7.389257, 1.84529, 7.584192], [0.673612, 4.089889, 6.92572], [7.390675, 6.278341, 6.258502], [0.672708, 0.540334, 5.657004]]}, "relaxed_by_dft_angstrom": {"symbols": ["Rh", "Rh", "Rh", "Rh", "Rh", "Rh", "Rh", "Rh", "Rh", "Rh", "Rh", "Rh", "Rh", "Rh", "Rh", "Rh", "F", "Rh", "Rh", "Rh", "Rh", "Rh", "Rh", "Rh", "Rh", "Rh", "Rh", "Rh", "Rh", "Rh", "Rh", "Rh", "Rh", "Rh", "Rh", "Rh", "Rh", "Rh", "Rh", "Rh", "Rh", "Rh", "Rh", "Rh", "Rh", "Rh", "Rh", "Rh", "Rh", "Rh", "Rh", "Rh", "Rh", "Rh", "Rh", "Rh", "Rh", "Rh", "Rh", "Rh", "Rh", "Rh", "Rh", "Rh", "Rh", "Rh", "Rh", "Rh", "Rh", "Rh", "Rh", "Rh", "Rh", "Rh", "Rh", "Rh", "Rh", "Rh", "Rh", "Rh", "Rh", "Rh", "Rh", "Rh", "Rh", "Rh", "Rh", "Rh", "Rh", "Rh", "Rh", "Rh", "Rh", "Rh", "Rh", "Rh"], "cell": [[8.060381, 0.0, 0.0], [0.0, 8.060381, 0.0], [0.0, 0.0, 20.782022]], "positions": [[3.331727, 7.483989, 15.956648], [4.700818, 1.799411, 16.641145], [3.388797, 3.992541, 17.338219], [4.690168, 6.268882, 17.936032], [3.359251, 0.436204, 18.546455], [4.69125, 2.686275, 19.178336], [3.360171, 4.903735, 19.835525], [4.704127, 7.177194, 20.447966], [0.667147, 1.341904, 0.320838], [2.016147, 3.563256, 0.953359], [0.670588, 5.811935, 1.539707], [2.016147, -0.006623, 2.181897], [0.673603, 2.179838, 2.886522], [2.016147, 4.539288, 3.453236], [0.673135, 6.698604, 4.021298], [2.016147, 2.698921, 5.113743], [2.016147, 4.528201, 15.66351], [3.341354, 1.455748, 14.430258], [2.016147, 3.667258, 13.785205], [3.333167, 5.982231, 13.350999], [2.016147, 8.130952, 12.61859], [3.35391, 2.319286, 11.947189], [2.016147, 4.595431, 11.361207], [3.362183, 6.789018, 10.719352], [2.016147, 0.948141, 10.078582], [3.357655, 3.224823, 9.462319], [2.016147, 5.440899, 8.807786], [3.358617, 7.658543, 8.178698], [2.016147, 1.842586, 7.585676], [3.359865, 4.090463, 6.923294], [2.016147, 6.275404, 6.248598], [3.359453, 0.539376, 5.663223], [6.046338, 7.585258, 16.027649], [7.391857, 1.799411, 16.641145], [6.046338, 3.981249, 17.287698], [7.402508, 6.268882, 17.936032], [6.046338, 0.444134, 18.557943], [7.401426, 2.686275, 19.178336], [6.046338, 4.914297, 19.826596], [7.388548, 7.177194, 20.447966], [3.365147, 1.341904, 0.320838], [4.704641, 3.562552, 0.95058], [3.361707, 5.811935, 1.539707], [4.704735, -0.000705, 2.202636], [3.358691, 2.179838, 2.886522], [4.701787, 4.53632, 3.44698], [3.359159, 6.698604, 4.021298], [4.701525, 2.700084, 5.112682], [4.738774, 5.414102, 15.496655], [6.046338, 1.455209, 14.414978], [4.703128, 3.59771, 13.8344], [6.046338, 5.956076, 13.278551], [4.703041, 8.131515, 12.607967], [6.046338, 2.314442, 11.92989], [4.70011, 4.579097, 11.362367], [6.046338, 6.791039, 10.723414], [4.699932, 0.948486, 10.072812], [6.046338, 3.223414, 9.461245], [4.702838, 5.441746, 8.81249], [6.046338, 7.658119, 8.17056], [4.704232, 1.847453, 7.58597], [6.046338, 4.094086, 6.922755], [4.701716, 6.278721, 6.255719], [6.046338, 0.541672, 5.654057], [0.700567, 7.483989, 15.956648], [2.016147, 1.757356, 16.690234], [0.643497, 3.992541, 17.338219], [2.016147, 6.282191, 17.936204], [0.673044, 0.436204, 18.546455], [2.016147, 2.660517, 19.205933], [0.672123, 4.903735, 19.835525], [2.016147, 7.169451, 20.439974], [6.046338, 1.350016, 0.300927], [7.388035, 3.562552, 0.95058], [6.046338, 5.812614, 1.5408], [7.38794, -0.000705, 2.202636], [6.046338, 2.182423, 2.885231], [7.390888, 4.53632, 3.44698], [6.046338, 6.691604, 4.022534], [7.39115, 2.700084, 5.112682], [7.353901, 5.414102, 15.496655], [0.69094, 1.455748, 14.430258], [7.389548, 3.59771, 13.8344], [0.699127, 5.982231, 13.350999], [7.389635, 8.131515, 12.607967], [0.678385, 2.319286, 11.947189], [7.392566, 4.579097, 11.362367], [0.670112, 6.789018, 10.719352], [7.392743, 0.948486, 10.072812], [0.67464, 3.224823, 9.462319], [7.389837, 5.441746, 8.81249], [0.673677, 7.658543, 8.178698], [7.388443, 1.847453, 7.58597], [0.672429, 4.090463, 6.923294], [7.390959, 6.278721, 6.255719], [0.672842, 0.539376, 5.663223]]}}, {"cell": "Σ9(221) tilt boundary with one F", "site": "interstitial, with like sites only 2.69 Å apart, 3 neighbours at 2.11–2.21 Å and the next at 2.40", "energy_from_the_grain_eV": -0.82, "k_mesh": [4, 4, 2], "energy_eV": -616663.0801584085, "stress_GPa": [[-0.851, -0.0431, 0.0272], [-0.0431, -2.105, 0.0676], [0.0272, 0.0676, -3.1885]], "total_site_moment_bohr_magnetons": 0.0, "start_made_by": "relaxation in the learned potential PET-OMat", "start_angstrom": {"symbols": ["Rh", "Rh", "Rh", "Rh", "Rh", "Rh", "Rh", "Rh", "Rh", "Rh", "Rh", "Rh", "Rh", "Rh", "Rh", "Rh", "Rh", "Rh", "Rh", "Rh", "Rh", "Rh", "Rh", "Rh", "Rh", "Rh", "Rh", "Rh", "Rh", "Rh", "Rh", "Rh", "Rh", "Rh", "Rh", "Rh", "Rh", "Rh", "Rh", "Rh", "Rh", "Rh", "Rh", "Rh", "Rh", "Rh", "Rh", "Rh", "Rh", "Rh", "Rh", "Rh", "Rh", "Rh", "Rh", "Rh", "Rh", "Rh", "Rh", "Rh", "Rh", "Rh", "Rh", "Rh", "Rh", "Rh", "Rh", "Rh", "Rh", "Rh", "Rh", "Rh", "Rh", "Rh", "Rh", "Rh", "Rh", "Rh", "Rh", "Rh", "Rh", "Rh", "Rh", "Rh", "Rh", "Rh", "Rh", "Rh", "Rh", "Rh", "Rh", "Rh", "Rh", "Rh", "Rh", "Rh", "F"], "cell": [[8.060381, 0.0, 0.0], [0.0, 8.060381, 0.0], [0.0, 0.0, 20.782022]], "positions": [[3.314196, 7.606729, 16.158674], [4.69761, 1.855045, 16.656319], [3.344442, 4.041755, 17.345382], [4.686872, 6.276928, 18.02971], [3.352343, 0.488912, 18.604315], [4.696586, 2.699899, 19.231201], [3.348665, 4.919122, 19.877339], [4.696871, 7.202846, 20.491507], [0.667158, 1.360515, 0.349454], [2.011379, 3.573903, 0.986286], [0.669809, 5.829299, 1.563362], [2.011694, 0.01778, 2.222613], [0.668412, 2.194097, 2.900863], [2.010782, 4.546934, 3.475556], [0.668215, 6.696768, 4.026094], [2.010657, 2.68258, 5.107348], [2.019471, 5.433692, 15.509971], [3.32434, 1.452758, 14.426374], [2.004538, 3.590461, 13.824381], [3.313314, 5.836711, 13.19559], [2.020749, 8.100388, 12.596758], [3.341724, 2.294853, 11.909518], [2.005872, 4.525141, 11.30761], [3.346571, 6.752324, 10.677558], [2.007025, 0.915889, 10.043547], [3.350766, 3.184494, 9.419751], [2.010494, 5.414621, 8.789034], [3.354157, 7.633482, 8.147179], [2.015572, 1.808371, 7.555003], [3.353364, 4.065947, 6.905793], [2.011776, 6.25014, 6.242868], [3.355899, 0.528971, 5.63731], [6.079538, 7.620496, 16.262118], [7.393208, 1.871367, 16.674407], [6.047802, 4.046283, 17.347698], [7.396028, 6.28561, 18.018989], [6.046728, 0.493267, 18.626667], [7.386961, 2.704832, 19.230071], [6.043108, 4.919395, 19.878595], [7.387866, 7.201463, 20.488239], [3.351595, 1.364299, 0.34625], [4.697099, 3.578927, 0.980056], [3.354476, 5.829771, 1.564522], [4.697386, 0.017869, 2.224552], [3.355426, 2.195488, 2.901989], [4.697691, 4.547967, 3.469543], [3.353702, 6.696414, 4.025099], [4.697653, 2.68986, 5.104266], [4.665296, 5.314493, 15.562358], [6.088226, 1.495581, 14.433164], [4.691345, 3.570932, 13.813157], [6.105932, 5.804401, 13.14541], [4.681342, 8.175489, 12.43371], [6.050571, 2.297636, 11.906938], [4.692808, 4.528147, 11.300425], [6.047956, 6.754319, 10.665371], [4.694561, 0.920486, 10.027401], [6.046098, 3.184338, 9.420396], [4.697855, 5.410923, 8.777956], [6.04184, 7.634967, 8.144083], [4.700257, 1.821372, 7.547865], [6.043191, 4.066743, 6.907722], [4.698594, 6.251649, 6.239598], [6.04316, 0.530504, 5.633524], [0.667142, 7.578728, 16.059779], [2.012143, 1.867482, 16.665219], [0.662383, 4.048153, 17.336453], [2.004175, 6.289975, 18.00729], [0.671253, 0.487004, 18.585591], [2.00865, 2.706348, 19.222557], [0.668129, 4.920296, 19.874508], [2.009609, 7.201086, 20.482048], [6.042313, 1.367787, 0.358046], [7.385342, 3.577069, 0.984626], [6.043291, 5.829853, 1.565295], [7.384444, 0.017549, 2.225422], [6.042783, 2.195732, 2.908577], [7.385895, 4.547618, 3.474553], [6.041621, 6.696029, 4.025199], [7.386835, 2.684831, 5.108599], [7.358364, 5.428051, 15.515332], [0.673118, 1.4151, 14.414591], [7.397792, 3.580772, 13.834377], [0.672805, 5.925043, 13.285082], [7.400352, 8.115531, 12.555596], [0.66866, 2.279529, 11.915649], [7.389804, 4.529439, 11.316716], [0.66937, 6.760497, 10.698258], [7.388012, 0.918112, 10.037023], [0.671493, 3.183652, 9.425493], [7.390169, 5.410996, 8.786085], [0.668531, 7.631017, 8.153056], [7.387296, 1.81263, 7.557925], [0.668476, 4.064346, 6.906806], [7.385987, 6.250643, 6.242798], [0.668717, 0.526714, 5.641983], [5.115626, 7.367978, 14.37431]]}, "relaxed_by_dft_angstrom": {"symbols": ["Rh", "Rh", "Rh", "Rh", "Rh", "Rh", "Rh", "Rh", "Rh", "Rh", "Rh", "Rh", "Rh", "Rh", "Rh", "Rh", "Rh", "Rh", "Rh", "Rh", "Rh", "Rh", "Rh", "Rh", "Rh", "Rh", "Rh", "Rh", "Rh", "Rh", "Rh", "Rh", "Rh", "Rh", "Rh", "Rh", "Rh", "Rh", "Rh", "Rh", "Rh", "Rh", "Rh", "Rh", "Rh", "Rh", "Rh", "Rh", "Rh", "Rh", "Rh", "Rh", "Rh", "Rh", "Rh", "Rh", "Rh", "Rh", "Rh", "Rh", "Rh", "Rh", "Rh", "Rh", "Rh", "Rh", "Rh", "Rh", "Rh", "Rh", "Rh", "Rh", "Rh", "Rh", "Rh", "Rh", "Rh", "Rh", "Rh", "Rh", "Rh", "Rh", "Rh", "Rh", "Rh", "Rh", "Rh", "Rh", "Rh", "Rh", "Rh", "Rh", "Rh", "Rh", "Rh", "Rh", "F"], "cell": [[8.060381, 0.0, 0.0], [0.0, 8.060381, 0.0], [0.0, 0.0, 20.782022]], "positions": [[3.312603, 7.60728, 16.153832], [4.699317, 1.848754, 16.659535], [3.346749, 4.03886, 17.342601], [4.688131, 6.279849, 18.0297], [3.353191, 0.487629, 18.604646], [4.696131, 2.701312, 19.2303], [3.348741, 4.918974, 19.875467], [4.696396, 7.203057, 20.493217], [0.666189, 1.361659, 0.347934], [2.008916, 3.575253, 0.985337], [0.668248, 5.828012, 1.563337], [2.01291, 0.019232, 2.221496], [0.6677, 2.194426, 2.900118], [2.010704, 4.546306, 3.47503], [0.668628, 6.697363, 4.024933], [2.010956, 2.683314, 5.107811], [2.018081, 5.437833, 15.510994], [3.325999, 1.45248, 14.426495], [2.005904, 3.593468, 13.821193], [3.310973, 5.835782, 13.195549], [2.015331, 8.101765, 12.598606], [3.343839, 2.297354, 11.911246], [2.006178, 4.522723, 11.300842], [3.348049, 6.751628, 10.682646], [2.008473, 0.916447, 10.047113], [3.351873, 3.17958, 9.419208], [2.011837, 5.415175, 8.790242], [3.356261, 7.63273, 8.149987], [2.017811, 1.806514, 7.553981], [3.354482, 4.066396, 6.90661], [2.01177, 6.250091, 6.242477], [3.355521, 0.527806, 5.641278], [6.07047, 7.622862, 16.249187], [7.389736, 1.867085, 16.672087], [6.046547, 4.044303, 17.344913], [7.392743, 6.286212, 18.015306], [6.046037, 0.490863, 18.623213], [7.386157, 2.706204, 19.227218], [6.041312, 4.921148, 19.876873], [7.385959, 7.203065, 20.48863], [3.350128, 1.365359, 0.344359], [4.696828, 3.578833, 0.979608], [3.352356, 5.829227, 1.564085], [4.697285, 0.019627, 2.226097], [3.354689, 2.196505, 2.902877], [4.697275, 4.547777, 3.471559], [3.35374, 6.696926, 4.02477], [4.697777, 2.690991, 5.105373], [4.661487, 5.321765, 15.565461], [6.094348, 1.502371, 14.433514], [4.689888, 3.570868, 13.822142], [6.115048, 5.795477, 13.144442], [4.686031, 8.179257, 12.454761], [6.05116, 2.306369, 11.909412], [4.690439, 4.526992, 11.296411], [6.047185, 6.753943, 10.669369], [4.696701, 0.918074, 10.036786], [6.047653, 3.181911, 9.421566], [4.699734, 5.410784, 8.778868], [6.042623, 7.634518, 8.14587], [4.699527, 1.820335, 7.549429], [6.044415, 4.069319, 6.90744], [4.698368, 6.251353, 6.237238], [6.042618, 0.530166, 5.636086], [0.668174, 7.580033, 16.062867], [2.015071, 1.863391, 16.665395], [0.661508, 4.043022, 17.334286], [2.002205, 6.290396, 18.006939], [0.669789, 0.485776, 18.585983], [2.008876, 2.707542, 19.218379], [0.666689, 4.924872, 19.868531], [2.008352, 7.201315, 20.48276], [6.043307, 1.368574, 0.356532], [7.385895, 3.577479, 0.984721], [6.041486, 5.828647, 1.564756], [7.384328, 0.018204, 2.22506], [6.041101, 2.19555, 2.910553], [7.386004, 4.548009, 3.475652], [6.042289, 6.696754, 4.024863], [7.386979, 2.685083, 5.109394], [7.357777, 5.437775, 15.513997], [0.675777, 1.418291, 14.417355], [7.403997, 3.584539, 13.830188], [0.678083, 5.919304, 13.280786], [7.403641, 8.112952, 12.565156], [0.669427, 2.282594, 11.913469], [7.392201, 4.528643, 11.31204], [0.670372, 6.762284, 10.700612], [7.386074, 0.91872, 10.041085], [0.671765, 3.178548, 9.420366], [7.391346, 5.409993, 8.788367], [0.669682, 7.631132, 8.155159], [7.386204, 1.812092, 7.559324], [0.6698, 4.066495, 6.907685], [7.385167, 6.251873, 6.242651], [0.667733, 0.526668, 5.644095], [5.10195, 7.346144, 14.35353]]}}, {"cell": "clean Σ5(100) twist boundary", "k_mesh": [4, 4, 2], "energy_eV": -641516.1895458375, "stress_GPa": [[0.8023, 0.0, -0.0], [0.0, 0.8023, -0.0], [-0.0, -0.0, -0.1472]], "total_site_moment_bohr_magnetons": 0.0, "start_made_by": "relaxation in the learned potential PET-OMat", "start_angstrom": {"symbols": ["Rh", "Rh", "Rh", "Rh", "Rh", "Rh", "Rh", "Rh", "Rh", "Rh", "Rh", "Rh", "Rh", "Rh", "Rh", "Rh", "Rh", "Rh", "Rh", "Rh", "Rh", "Rh", "Rh", "Rh", "Rh", "Rh", "Rh", "Rh", "Rh", "Rh", "Rh", "Rh", "Rh", "Rh", "Rh", "Rh", "Rh", "Rh", "Rh", "Rh", "Rh", "Rh", "Rh", "Rh", "Rh", "Rh", "Rh", "Rh", "Rh", "Rh", "Rh", "Rh", "Rh", "Rh", "Rh", "Rh", "Rh", "Rh", "Rh", "Rh", "Rh", "Rh", "Rh", "Rh", "Rh", "Rh", "Rh", "Rh", "Rh", "Rh", "Rh", "Rh", "Rh", "Rh", "Rh", "Rh", "Rh", "Rh", "Rh", "Rh", "Rh", "Rh", "Rh", "Rh", "Rh", "Rh", "Rh", "Rh", "Rh", "Rh", "Rh", "Rh", "Rh", "Rh", "Rh", "Rh", "Rh", "Rh", "Rh", "Rh"], "cell": [[8.060381, -2.686794, 0.0], [2.686794, 8.060381, 0.0], [0.0, 0.0, 19.503282]], "positions": [[8.083359, 2.701958, 15.791338], [2.668111, 2.695696, 15.791338], [2.692072, 5.36479, 15.791338], [8.062528, -2.67476, 15.519738], [8.059397, 0.032864, 15.791338], [9.422802, 4.045449, 17.599945], [4.035563, 4.025347, 17.599945], [6.715907, 1.372307, 17.599945], [1.328668, 1.352205, 17.599945], [1.345544, 4.042224, 17.627482], [0.002148, 0.012033, 0.010569], [8.048191, 0.004111, 0.010569], [8.054606, 2.713164, 0.010569], [2.696864, 2.68449, 0.010569], [2.703279, 5.393543, 0.010569], [1.328668, 1.352205, 1.924476], [1.345544, 4.042224, 1.896938], [9.422802, 4.045449, 1.924476], [4.035563, 4.025347, 1.924476], [6.715907, 1.372307, 1.924476], [2.668111, 2.695696, 3.733082], [2.692072, 5.36479, 3.733082], [5.375735, 2.698827, 4.004682], [8.059397, 0.032864, 3.733082], [8.083359, 2.701958, 3.733082], [2.972624, 6.206444, 13.484723], [7.778846, -0.80879, 13.484723], [7.241705, 2.98251, 13.484723], [9.405925, 1.35543, 13.756323], [3.509765, 2.415144, 13.484723], [7.537876, 1.098317, 11.676117], [1.602657, 2.174174, 11.676117], [9.148812, 3.22348, 11.676117], [3.213594, 4.299337, 11.676117], [5.375735, 2.698827, 11.64858], [9.405925, 1.35543, 9.76221], [3.480039, 2.423431, 9.76221], [2.964337, 6.176718, 9.76221], [7.787133, -0.779064, 9.76221], [7.271431, 2.974223, 9.76221], [3.213594, 4.299337, 7.848304], [8.062528, -2.67476, 7.875841], [7.537876, 1.098317, 7.848304], [1.602657, 2.174174, 7.848304], [9.148812, 3.22348, 7.848304], [7.778846, -0.80879, 6.039697], [7.241705, 2.98251, 6.039697], [9.405925, 1.35543, 5.768097], [3.509765, 2.415144, 6.039697], [2.972624, 6.206444, 6.039697], [2.709772, 0.015165, 15.791338], [8.041698, 5.382489, 15.791338], [5.378866, -0.008797, 15.791338], [5.375735, 2.698827, 15.519738], [5.372603, 5.406451, 15.791338], [4.049214, 1.358655, 17.599945], [6.722357, -1.34824, 17.599945], [4.029113, 6.745894, 17.599945], [6.702255, 4.038999, 17.599945], [4.032338, -1.331364, 17.627482], [5.375735, 2.698827, 0.010569], [5.361397, 5.377698, 0.010569], [2.681018, 0.026371, 0.010569], [8.070451, 5.371283, 0.010569], [5.390072, 0.019956, 0.010569], [6.702255, 4.038999, 1.924476], [4.032338, -1.331364, 1.896938], [4.049214, 1.358655, 1.924476], [6.722357, -1.34824, 1.924476], [4.029113, 6.745894, 1.924476], [8.041698, 5.382489, 3.733082], [5.378866, -0.008797, 3.733082], [8.062528, -2.67476, 4.004682], [5.372603, 5.406451, 3.733082], [2.709772, 0.015165, 3.733082], [5.659418, 0.832857, 13.484723], [5.092052, 4.564797, 13.484723], [1.868117, 0.295716, 13.484723], [4.032338, -1.331364, 13.756323], [8.883352, 5.101938, 13.484723], [4.851082, 6.471904, 11.676117], [6.976245, 4.860968, 11.676117], [3.775225, 0.536686, 11.676117], [5.900388, -1.07425, 11.676117], [8.062528, -2.67476, 11.64858], [4.032338, -1.331364, 9.76221], [8.853626, 5.110225, 9.76221], [5.65113, 0.803131, 9.76221], [5.100339, 4.594523, 9.76221], [1.897844, 0.287429, 9.76221], [5.900388, -1.07425, 7.848304], [5.375735, 2.698827, 7.875841], [4.851082, 6.471904, 7.848304], [6.976245, 4.860968, 7.848304], [3.775225, 0.536686, 7.848304], [5.092052, 4.564797, 6.039697], [1.868117, 0.295716, 6.039697], [4.032338, -1.331364, 5.768097], [8.883352, 5.101938, 6.039697], [5.659418, 0.832857, 6.039697]]}, "relaxed_by_dft_angstrom": {"symbols": ["Rh", "Rh", "Rh", "Rh", "Rh", "Rh", "Rh", "Rh", "Rh", "Rh", "Rh", "Rh", "Rh", "Rh", "Rh", "Rh", "Rh", "Rh", "Rh", "Rh", "Rh", "Rh", "Rh", "Rh", "Rh", "Rh", "Rh", "Rh", "Rh", "Rh", "Rh", "Rh", "Rh", "Rh", "Rh", "Rh", "Rh", "Rh", "Rh", "Rh", "Rh", "Rh", "Rh", "Rh", "Rh", "Rh", "Rh", "Rh", "Rh", "Rh", "Rh", "Rh", "Rh", "Rh", "Rh", "Rh", "Rh", "Rh", "Rh", "Rh", "Rh", "Rh", "Rh", "Rh", "Rh", "Rh", "Rh", "Rh", "Rh", "Rh", "Rh", "Rh", "Rh", "Rh", "Rh", "Rh", "Rh", "Rh", "Rh", "Rh", "Rh", "Rh", "Rh", "Rh", "Rh", "Rh", "Rh", "Rh", "Rh", "Rh", "Rh", "Rh", "Rh", "Rh", "Rh", "Rh", "Rh", "Rh", "Rh", "Rh"], "cell": [[8.060381, -2.686794, 0.0], [2.686794, 8.060381, 0.0], [0.0, 0.0, 19.503282]], "positions": [[8.09272, 2.694908, 15.78222], [2.65875, 2.702746, 15.78222], [2.685023, 5.35543, 15.78222], [8.062528, -2.674761, 15.528626], [8.066447, 0.042224, 15.78222], [9.417969, 4.045945, 17.601695], [4.03606, 4.030181, 17.601695], [6.71541, 1.367473, 17.601695], [1.333501, 1.351709, 17.601695], [1.345544, 4.042224, 17.639641], [0.002147, 0.012033, 0.010569], [8.04953, 7.3e-05, 0.010569], [8.050569, 2.711825, 0.010569], [2.700901, 2.685829, 0.010569], [2.701939, 5.397581, 0.010569], [1.333501, 1.351709, 1.922726], [1.345544, 4.042224, 1.884779], [9.417969, 4.045945, 1.922726], [4.03606, 4.030181, 1.922726], [6.71541, 1.367473, 1.922726], [2.65875, 2.702746, 3.7422], [2.685023, 5.35543, 3.7422], [5.375735, 2.698827, 3.995795], [8.066447, 0.042224, 3.7422], [8.09272, 2.694908, 3.7422], [2.9726, 6.218163, 13.493841], [7.778869, -0.820509, 13.493841], [7.229986, 2.982486, 13.493841], [9.405925, 1.35543, 13.747436], [3.521483, 2.415168, 13.493841], [7.535373, 1.094152, 11.674367], [1.606822, 2.171672, 11.674367], [9.144648, 3.225982, 11.674367], [3.216097, 4.303502, 11.674367], [5.375735, 2.698827, 11.63642], [9.405925, 1.35543, 9.76221], [3.477612, 2.426925, 9.76221], [2.960843, 6.174292, 9.76221], [7.790626, -0.776638, 9.76221], [7.273857, 2.970729, 9.76221], [3.216097, 4.303502, 7.850054], [8.062528, -2.674761, 7.888], [7.535373, 1.094152, 7.850054], [1.606822, 2.171672, 7.850054], [9.144648, 3.225982, 7.850054], [7.778869, -0.820509, 6.030579], [7.229986, 2.982486, 6.030579], [9.405925, 1.35543, 5.776985], [3.521483, 2.415168, 6.030579], [2.9726, 6.218163, 6.030579], [2.719132, 0.008115, 15.78222], [8.032337, 5.389539, 15.78222], [5.371816, -0.018158, 15.78222], [5.375735, 2.698827, 15.528626], [5.379654, 5.415812, 15.78222], [4.044381, 1.359152, 17.601695], [6.722853, -1.343407, 17.601695], [4.028616, 6.741061, 17.601695], [6.707088, 4.038502, 17.601695], [4.032338, -1.331364, 17.639641], [5.375735, 2.698827, 0.010569], [5.362737, 5.373661, 0.010569], [2.676981, 0.025032, 0.010569], [8.074489, 5.372622, 0.010569], [5.388733, 0.023993, 0.010569], [6.707088, 4.038502, 1.922726], [4.032338, -1.331364, 1.884779], [4.044381, 1.359152, 1.922726], [6.722853, -1.343407, 1.922726], [4.028616, 6.741061, 1.922726], [8.032337, 5.389539, 3.7422], [5.371816, -0.018158, 3.7422], [8.062528, -2.674761, 3.995795], [5.379654, 5.415812, 3.7422], [2.719132, 0.008115, 3.7422], [5.659394, 0.844576, 13.493841], [5.092076, 4.553078, 13.493841], [1.856399, 0.295693, 13.493841], [4.032338, -1.331364, 13.747436], [8.895071, 5.101961, 13.493841], [4.84858, 6.46774, 11.674367], [6.98041, 4.858465, 11.674367], [3.77106, 0.539189, 11.674367], [5.90289, -1.070086, 11.674367], [8.062528, -2.674761, 11.63642], [4.032338, -1.331364, 9.76221], [8.8512, 5.113719, 9.76221], [5.647637, 0.800705, 9.76221], [5.103833, 4.596949, 9.76221], [1.90027, 0.283935, 9.76221], [5.90289, -1.070086, 7.850054], [5.375735, 2.698827, 7.888], [4.84858, 6.46774, 7.850054], [6.98041, 4.858465, 7.850054], [3.77106, 0.539189, 7.850054], [5.092076, 4.553078, 6.030579], [1.856399, 0.295693, 6.030579], [4.032338, -1.331364, 5.776985], [8.895071, 5.101961, 6.030579], [5.659394, 0.844576, 6.030579]]}}, {"cell": "Σ5(100) twist boundary with one F", "site": "in place of one Rh, 0.7 Å from site 1, with like sites only 2.46 Å apart, 3 neighbours at 2.09–2.56 Å and the next at 2.69", "energy_from_the_grain_eV": -1.315, "k_mesh": [4, 4, 2], "energy_eV": -635908.167603296, "stress_GPa": [[1.0499, -0.0816, -0.3051], [-0.0816, 1.2008, 0.1192], [-0.3051, 0.1192, 0.2263]], "total_site_moment_bohr_magnetons": 0.0, "start_made_by": "relaxation in the learned potential PET-OMat", "start_angstrom": {"symbols": ["Rh", "Rh", "Rh", "Rh", "Rh", "Rh", "Rh", "Rh", "Rh", "Rh", "Rh", "Rh", "Rh", "Rh", "Rh", "Rh", "Rh", "Rh", "Rh", "Rh", "Rh", "Rh", "Rh", "Rh", "Rh", "Rh", "Rh", "Rh", "Rh", "Rh", "Rh", "Rh", "Rh", "Rh", "Rh", "Rh", "Rh", "Rh", "Rh", "Rh", "Rh", "Rh", "Rh", "Rh", "Rh", "Rh", "Rh", "Rh", "Rh", "Rh", "Rh", "Rh", "Rh", "Rh", "Rh", "Rh", "Rh", "Rh", "Rh", "Rh", "Rh", "Rh", "Rh", "Rh", "Rh", "Rh", "Rh", "Rh", "Rh", "Rh", "Rh", "Rh", "Rh", "Rh", "F", "Rh", "Rh", "Rh", "Rh", "Rh", "Rh", "Rh", "Rh", "Rh", "Rh", "Rh", "Rh", "Rh", "Rh", "Rh", "Rh", "Rh", "Rh", "Rh", "Rh", "Rh", "Rh", "Rh", "Rh", "Rh"], "cell": [[8.060381, -2.686794, 0.0], [2.686794, 8.060381, 0.0], [0.0, 0.0, 19.503282]], "positions": [[8.074847, 2.701322, 15.790358], [2.646067, 2.712117, 15.783535], [2.664327, 5.367215, 15.789939], [8.053106, -2.672694, 15.532389], [8.052299, 0.04862, 15.78385], [9.390894, 4.063163, 17.614844], [4.018549, 4.042303, 17.602809], [6.70752, 1.363732, 17.611936], [1.320237, 1.360472, 17.605751], [1.335474, 4.058732, 17.649348], [-0.017743, 0.020624, 0.0169], [8.031961, 0.001499, 0.016126], [8.028897, 2.72453, 0.014067], [2.684125, 2.694365, 0.011329], [2.680889, 5.408821, 0.014937], [1.307132, 1.360077, 1.897523], [1.324977, 4.0508, 1.8741], [9.397112, 4.058236, 1.927221], [4.023324, 4.043893, 1.921181], [6.696027, 1.37513, 1.914853], [2.643603, 2.720231, 3.746475], [2.664673, 5.324939, 3.730938], [5.370481, 2.715502, 3.985448], [8.035572, 0.044454, 3.734349], [8.073217, 2.695908, 3.736773], [2.991183, 6.206293, 13.49705], [7.797985, -0.83166, 13.494886], [7.246732, 2.971264, 13.490117], [9.414009, 1.348536, 13.751722], [3.536472, 2.408654, 13.499431], [7.553628, 1.080376, 11.671921], [1.626359, 2.161515, 11.67587], [9.164434, 3.213475, 11.674049], [3.234594, 4.293722, 11.674083], [5.394456, 2.686358, 11.635904], [9.429565, 1.33882, 9.756815], [3.49903, 2.414746, 9.760471], [2.983332, 6.167788, 9.759716], [7.815054, -0.79428, 9.758791], [7.298511, 2.96063, 9.762724], [3.238857, 4.300864, 7.859503], [8.123841, -2.686914, 7.860113], [7.558031, 1.079032, 7.849546], [1.63112, 2.152055, 7.838969], [9.171399, 3.213181, 7.850421], [7.8017, -0.839158, 6.017814], [7.247454, 2.969963, 6.037407], [9.408447, 1.345185, 5.786711], [3.554648, 2.445941, 6.043675], [3.000801, 6.194022, 6.008103], [2.706616, 0.015853, 15.787772], [8.01812, 5.396338, 15.781581], [5.356655, -0.01091, 15.788637], [5.364042, 2.701299, 15.529482], [5.361025, 5.423397, 15.780094], [4.029729, 1.366976, 17.604541], [6.704733, -1.336672, 17.601285], [4.010076, 6.750855, 17.606935], [6.681514, 4.038991, 17.609726], [4.012537, -1.327075, 17.643578], [5.358095, 2.713748, 0.010552], [5.340948, 5.39038, 0.023125], [2.656398, 0.030468, 0.034115], [8.047269, 5.388299, 0.024922], [5.365462, 0.029412, 0.015466], [6.678094, 4.055443, 1.932414], [3.988138, -1.299091, 1.910038], [4.038702, 1.370991, 1.886655], [6.693825, -1.339158, 1.927692], [4.012132, 6.76271, 1.950747], [7.994693, 5.412202, 3.757694], [5.343527, 0.004767, 3.740377], [7.959983, -2.693587, 3.965783], [5.36165, 5.446773, 3.752013], [2.708941, 0.52133, 4.110781], [5.678046, 0.8344, 13.497601], [5.114015, 4.543575, 13.490404], [1.872408, 0.287184, 13.4922], [4.042739, -1.338422, 13.749283], [8.909957, 5.091698, 13.498827], [4.867953, 6.459219, 11.6749], [6.999685, 4.848531, 11.673762], [3.790347, 0.530547, 11.676696], [5.923261, -1.080995, 11.674878], [8.081552, -2.686056, 11.638944], [4.056277, -1.339744, 9.762771], [8.879334, 5.101656, 9.762633], [5.667919, 0.787538, 9.760667], [5.123261, 4.588887, 9.765116], [1.923761, 0.274452, 9.761828], [5.938821, -1.083982, 7.85541], [5.399678, 2.684394, 7.894073], [4.876393, 6.465856, 7.840091], [7.007135, 4.841577, 7.867425], [3.794632, 0.529186, 7.8366], [5.124593, 4.546504, 6.038301], [1.862334, 0.250463, 5.963517], [4.086278, -1.390465, 5.84318], [8.915991, 5.07901, 6.038296], [5.673514, 0.830906, 6.022709]]}, "relaxed_by_dft_angstrom": {"symbols": ["Rh", "Rh", "Rh", "Rh", "Rh", "Rh", "Rh", "Rh", "Rh", "Rh", "Rh", "Rh", "Rh", "Rh", "Rh", "Rh", "Rh", "Rh", "Rh", "Rh", "Rh", "Rh", "Rh", "Rh", "Rh", "Rh", "Rh", "Rh", "Rh", "Rh", "Rh", "Rh", "Rh", "Rh", "Rh", "Rh", "Rh", "Rh", "Rh", "Rh", "Rh", "Rh", "Rh", "Rh", "Rh", "Rh", "Rh", "Rh", "Rh", "Rh", "Rh", "Rh", "Rh", "Rh", "Rh", "Rh", "Rh", "Rh", "Rh", "Rh", "Rh", "Rh", "Rh", "Rh", "Rh", "Rh", "Rh", "Rh", "Rh", "Rh", "Rh", "Rh", "Rh", "Rh", "F", "Rh", "Rh", "Rh", "Rh", "Rh", "Rh", "Rh", "Rh", "Rh", "Rh", "Rh", "Rh", "Rh", "Rh", "Rh", "Rh", "Rh", "Rh", "Rh", "Rh", "Rh", "Rh", "Rh", "Rh", "Rh"], "cell": [[8.060381, -2.686794, 0.0], [2.686794, 8.060381, 0.0], [0.0, 0.0, 19.503282]], "positions": [[8.067647, 2.703965, 15.792931], [2.642846, 2.71507, 15.783132], [2.655648, 5.370938, 15.78961], [8.047508, -2.667984, 15.535528], [8.045342, 0.050239, 15.783574], [9.38464, 4.066913, 17.616512], [4.01333, 4.04344, 17.601056], [6.702141, 1.367313, 17.614171], [1.313465, 1.363336, 17.605255], [1.331438, 4.062149, 17.649298], [-0.022575, 0.023308, 0.021318], [8.022221, 0.006961, 0.0138], [8.02387, 2.729136, 0.016307], [2.675331, 2.695133, 0.012053], [2.675333, 5.408569, 0.012237], [1.30053, 1.355353, 1.911618], [1.319914, 4.050646, 1.875684], [9.399878, 4.057752, 1.927698], [4.014583, 4.044967, 1.916146], [6.690051, 1.383938, 1.915725], [2.645264, 2.711002, 3.738784], [2.658401, 5.323246, 3.732333], [5.3718, 2.719272, 3.978425], [8.02533, 0.044025, 3.735764], [8.071035, 2.697519, 3.736564], [2.995474, 6.202515, 13.498203], [7.801583, -0.832404, 13.493617], [7.250792, 2.966029, 13.487687], [9.413859, 1.346198, 13.7475], [3.537885, 2.407896, 13.500386], [7.556505, 1.078461, 11.668874], [1.628916, 2.159037, 11.673959], [9.168039, 3.21064, 11.674475], [3.237512, 4.29132, 11.671821], [5.395406, 2.685128, 11.635618], [9.431818, 1.336337, 9.75473], [3.499751, 2.40996, 9.758898], [2.987038, 6.167704, 9.757351], [7.815679, -0.799775, 9.754852], [7.300267, 2.95975, 9.759795], [3.240059, 4.296001, 7.859749], [8.128972, -2.689041, 7.85025], [7.559849, 1.079163, 7.853866], [1.633856, 2.150077, 7.83663], [9.174072, 3.211278, 7.849642], [7.798598, -0.831927, 6.020105], [7.250292, 2.965896, 6.037719], [9.41193, 1.347824, 5.7894], [3.552041, 2.449718, 6.04223], [3.003046, 6.185614, 6.009134], [2.699863, 0.019876, 15.791099], [8.014529, 5.399626, 15.780016], [5.3522, -0.006003, 15.792966], [5.362561, 2.702845, 15.527426], [5.353884, 5.422748, 15.778495], [4.023609, 1.369145, 17.606169], [6.698526, -1.333374, 17.603479], [4.003232, 6.752365, 17.604808], [6.675926, 4.040293, 17.610009], [4.006134, -1.324881, 17.641471], [5.353347, 2.719677, 0.011593], [5.336374, 5.395308, 0.022328], [2.648031, 0.030522, 0.028874], [8.045331, 5.390211, 0.023716], [5.359583, 0.02943, 0.018452], [6.673739, 4.062691, 1.932947], [3.9763, -1.295655, 1.916769], [4.027538, 1.371213, 1.88223], [6.68532, -1.337436, 1.929528], [4.012543, 6.771546, 1.961543], [7.992361, 5.413123, 3.754746], [5.331898, 0.013422, 3.735562], [7.98692, -2.685423, 3.957634], [5.351664, 5.451455, 3.75234], [2.853248, 0.517011, 4.151484], [5.680747, 0.829964, 13.49877], [5.119701, 4.54389, 13.487845], [1.876849, 0.285374, 13.49196], [4.046215, -1.339514, 13.74753], [8.910891, 5.08752, 13.500343], [4.869742, 6.45774, 11.675924], [7.001687, 4.847402, 11.673404], [3.792827, 0.52837, 11.676617], [5.9269, -1.083056, 11.674853], [8.084131, -2.688071, 11.640575], [4.059034, -1.343056, 9.76225], [8.8827, 5.099787, 9.762986], [5.669751, 0.785242, 9.760392], [5.12605, 4.585054, 9.764804], [1.926565, 0.271642, 9.759387], [5.937631, -1.084942, 7.855114], [5.398235, 2.68171, 7.892166], [4.880161, 6.459782, 7.84177], [7.010113, 4.839936, 7.866764], [3.794459, 0.521961, 7.833643], [5.133668, 4.545325, 6.039412], [1.839158, 0.237794, 5.953627], [4.096079, -1.396373, 5.84466], [8.922449, 5.079778, 6.032306], [5.67338, 0.831459, 6.02411]]}}, {"cell": "Σ5(100) twist boundary with one F", "site": "in place of one Rh, 0.7 Å from site 2, 2 neighbours at 2.23 Å and the next at 2.64", "energy_from_the_grain_eV": -0.896, "k_mesh": [4, 4, 2], "energy_eV": -635907.7505086466, "stress_GPa": [[0.6596, 0.0159, 0.0545], [0.0159, 0.7169, -0.3642], [0.0545, -0.3642, -0.1837]], "total_site_moment_bohr_magnetons": 0.0, "start_made_by": "relaxation in the learned potential PET-OMat", "start_angstrom": {"symbols": ["Rh", "Rh", "Rh", "Rh", "Rh", "Rh", "Rh", "Rh", "Rh", "Rh", "Rh", "Rh", "Rh", "Rh", "Rh", "Rh", "Rh", "Rh", "Rh", "Rh", "Rh", "Rh", "Rh", "Rh", "Rh", "Rh", "Rh", "Rh", "Rh", "Rh", "Rh", "Rh", "Rh", "Rh", "Rh", "Rh", "Rh", "Rh", "Rh", "Rh", "Rh", "Rh", "Rh", "Rh", "Rh", "Rh", "Rh", "Rh", "Rh", "Rh", "Rh", "Rh", "Rh", "Rh", "Rh", "Rh", "Rh", "Rh", "Rh", "Rh", "Rh", "Rh", "Rh", "Rh", "Rh", "Rh", "Rh", "Rh", "Rh", "Rh", "Rh", "Rh", "Rh", "Rh", "Rh", "Rh", "Rh", "Rh", "Rh", "Rh", "Rh", "Rh", "Rh", "Rh", "Rh", "Rh", "Rh", "Rh", "Rh", "Rh", "Rh", "Rh", "Rh", "Rh", "Rh", "Rh", "Rh", "F", "Rh", "Rh"], "cell": [[8.060381, -2.686794, 0.0], [2.686794, 8.060381, 0.0], [0.0, 0.0, 19.503282]], "positions": [[8.099683, 2.661898, 15.791999], [2.66569, 2.668047, 15.79092], [2.696005, 5.325355, 15.783507], [8.065885, -2.694571, 15.54051], [8.075439, 0.012244, 15.798664], [9.427767, 4.01577, 17.60487], [4.045486, 3.996042, 17.610853], [6.720094, 1.336377, 17.607576], [1.340185, 1.316249, 17.611364], [1.357652, 4.006197, 17.646951], [0.011875, -0.024905, 0.013794], [8.060464, -0.036975, 0.017757], [8.05967, 2.668439, 0.013149], [2.713618, 2.651665, 0.023267], [2.701549, 5.365045, 0.018615], [1.358405, 1.299227, 1.941735], [1.354545, 3.998973, 1.887507], [9.42303, 3.996885, 1.920858], [4.035636, 3.992104, 1.92384], [6.717985, 1.31215, 1.938814], [2.667701, 2.668629, 3.760402], [2.685547, 5.322871, 3.764302], [5.381612, 2.67342, 4.005883], [8.094784, 0.003584, 3.747288], [8.097862, 2.645057, 3.754277], [2.965323, 6.245597, 13.506817], [7.76663, -0.789063, 13.499831], [7.226995, 3.016807, 13.512053], [9.404523, 1.372663, 13.757108], [3.516617, 2.444691, 13.496364], [7.52451, 1.134392, 11.684425], [1.592937, 2.203149, 11.68473], [9.144683, 3.261769, 11.683484], [3.209856, 4.329348, 11.682982], [5.371247, 2.734962, 11.64853], [9.395893, 1.396468, 9.780279], [3.469914, 2.46567, 9.778174], [2.951976, 6.213446, 9.774853], [7.782873, -0.738683, 9.777762], [7.267554, 3.007581, 9.775244], [3.209393, 4.342236, 7.87109], [8.052755, -2.635092, 7.905183], [7.527663, 1.137209, 7.874638], [1.595099, 2.214195, 7.875624], [9.139411, 3.266184, 7.866636], [7.757803, -0.783248, 6.056505], [7.217819, 3.024023, 6.040138], [9.403192, 1.378489, 5.796996], [3.522476, 2.458463, 6.05963], [2.966479, 6.259523, 6.043282], [2.724352, -0.026326, 15.792283], [8.036385, 5.356605, 15.790029], [5.379415, -0.048077, 15.782122], [5.382049, 2.677998, 15.540522], [5.388893, 5.385453, 15.799705], [4.049737, 1.322778, 17.611124], [6.729612, -1.374113, 17.611008], [4.03862, 6.707291, 17.612959], [6.714111, 4.004213, 17.614882], [4.043074, -1.366523, 17.649522], [5.384572, 2.653628, 0.016339], [5.3713, 5.338596, 0.023959], [2.69213, -0.014288, 0.023602], [8.082779, 5.33508, 0.022326], [5.395076, -0.017875, 0.02357], [6.713915, 3.98424, 1.925083], [4.048279, -1.377668, 1.923404], [4.053233, 1.325373, 1.933366], [6.746399, -1.39061, 1.925021], [4.028698, 6.69534, 1.922794], [8.070466, 5.307054, 3.731928], [5.442723, -0.027143, 3.743794], [8.063495, -2.699782, 4.008652], [5.370333, 5.33385, 3.721296], [2.670318, -0.026177, 3.742414], [5.649681, 0.873872, 13.505163], [5.08308, 4.581074, 13.501496], [1.849406, 0.328557, 13.512647], [4.028593, -1.313591, 13.756169], [8.891513, 5.134798, 13.496937], [4.839677, 6.499206, 11.686621], [6.97399, 4.891995, 11.685308], [3.762171, 0.570835, 11.683069], [5.892265, -1.037598, 11.681655], [8.057531, -2.640217, 11.649112], [4.020931, -1.295341, 9.756898], [8.841957, 5.149232, 9.771625], [5.63904, 0.839274, 9.77481], [5.097568, 4.637926, 9.772337], [1.892261, 0.317268, 9.77479], [5.888951, -1.036559, 7.866596], [5.370864, 2.747364, 7.907116], [4.841696, 6.509363, 7.854383], [6.969763, 4.906125, 7.847551], [3.760303, 0.587201, 7.87826], [5.068621, 4.59745, 6.029085], [1.818992, 0.378996, 6.034971], [4.063991, -0.899992, 5.22615], [8.886124, 5.123963, 6.034734], [5.681647, 0.903246, 6.048441]]}, "relaxed_by_dft_angstrom": {"symbols": ["Rh", "Rh", "Rh", "Rh", "Rh", "Rh", "Rh", "Rh", "Rh", "Rh", "Rh", "Rh", "Rh", "Rh", "Rh", "Rh", "Rh", "Rh", "Rh", "Rh", "Rh", "Rh", "Rh", "Rh", "Rh", "Rh", "Rh", "Rh", "Rh", "Rh", "Rh", "Rh", "Rh", "Rh", "Rh", "Rh", "Rh", "Rh", "Rh", "Rh", "Rh", "Rh", "Rh", "Rh", "Rh", "Rh", "Rh", "Rh", "Rh", "Rh", "Rh", "Rh", "Rh", "Rh", "Rh", "Rh", "Rh", "Rh", "Rh", "Rh", "Rh", "Rh", "Rh", "Rh", "Rh", "Rh", "Rh", "Rh", "Rh", "Rh", "Rh", "Rh", "Rh", "Rh", "Rh", "Rh", "Rh", "Rh", "Rh", "Rh", "Rh", "Rh", "Rh", "Rh", "Rh", "Rh", "Rh", "Rh", "Rh", "Rh", "Rh", "Rh", "Rh", "Rh", "Rh", "Rh", "Rh", "F", "Rh", "Rh"], "cell": [[8.060381, -2.686794, 0.0], [2.686794, 8.060381, 0.0], [0.0, 0.0, 19.503282]], "positions": [[8.099587, 2.655573, 15.794805], [2.668103, 2.662112, 15.792169], [2.699138, 5.322546, 15.782985], [8.067949, -2.697622, 15.54617], [8.078936, 0.006578, 15.803135], [9.429165, 4.012663, 17.603701], [4.046125, 3.992101, 17.611017], [6.718568, 1.332505, 17.606922], [1.342178, 1.312004, 17.613401], [1.360058, 4.001411, 17.648758], [0.01396, -0.028294, 0.017253], [8.060012, -0.037591, 0.019856], [8.062807, 2.663121, 0.016625], [2.712701, 2.64742, 0.025401], [2.700829, 5.358628, 0.020177], [1.361105, 1.294075, 1.944643], [1.353906, 3.998333, 1.896048], [9.42653, 3.995773, 1.924786], [4.037489, 3.988582, 1.926094], [6.715562, 1.308348, 1.944146], [2.670178, 2.664095, 3.763656], [2.691272, 5.320234, 3.7703], [5.383461, 2.676076, 4.002232], [8.094709, -0.00348, 3.746655], [8.096515, 2.640934, 3.756116], [2.961434, 6.249927, 13.507586], [7.765081, -0.781196, 13.500218], [7.228527, 3.024152, 13.515761], [9.403067, 1.37844, 13.75278], [3.514522, 2.453878, 13.49467], [7.523116, 1.140613, 11.684948], [1.590024, 2.208716, 11.683743], [9.142795, 3.267361, 11.682978], [3.207833, 4.334363, 11.68112], [5.369788, 2.741041, 11.647622], [9.39402, 1.401903, 9.778967], [3.470132, 2.472298, 9.776709], [2.948856, 6.219051, 9.774121], [7.783896, -0.734968, 9.775693], [7.264526, 3.010891, 9.773372], [3.213142, 4.348534, 7.872841], [8.052582, -2.628819, 7.899184], [7.524615, 1.140831, 7.872359], [1.59721, 2.213369, 7.873422], [9.137192, 3.275084, 7.868339], [7.750167, -0.773998, 6.059268], [7.223807, 3.041958, 6.038421], [9.402839, 1.382569, 5.811527], [3.51862, 2.455759, 6.062497], [2.96965, 6.26027, 6.044901], [2.722287, -0.032016, 15.792988], [8.037384, 5.349949, 15.787874], [5.382869, -0.051128, 15.779248], [5.384164, 2.673406, 15.546856], [5.391822, 5.379355, 15.802253], [4.051077, 1.317414, 17.611371], [6.730278, -1.379035, 17.611235], [4.039267, 6.704424, 17.61484], [6.714998, 3.99972, 17.616871], [4.045789, -1.370728, 17.64869], [5.387311, 2.649372, 0.019392], [5.372489, 5.335101, 0.021628], [2.695806, -0.019176, 0.023025], [8.083443, 5.331081, 0.022338], [5.395144, -0.02311, 0.024479], [6.717301, 3.982553, 1.922526], [4.04812, -1.381745, 1.92395], [4.053094, 1.323954, 1.932608], [6.747947, -1.392403, 1.925189], [4.030025, 6.688907, 1.919143], [8.072731, 5.299179, 3.736376], [5.445179, -0.025063, 3.755063], [8.061647, -2.706511, 3.997964], [5.366221, 5.3296, 3.72375], [2.666657, -0.019036, 3.745009], [5.647092, 0.881564, 13.505561], [5.080296, 4.586689, 13.501045], [1.84849, 0.33529, 13.514425], [4.028342, -1.307325, 13.745444], [8.892831, 5.14238, 13.494482], [4.837882, 6.504557, 11.688006], [6.972608, 4.896729, 11.685918], [3.75978, 0.577784, 11.682869], [5.892914, -1.030091, 11.680262], [8.058559, -2.633953, 11.647624], [4.02047, -1.290019, 9.763116], [8.841264, 5.157137, 9.771178], [5.634781, 0.845337, 9.77242], [5.099731, 4.642564, 9.77172], [1.890376, 0.318464, 9.773237], [5.877814, -1.031783, 7.858457], [5.370878, 2.749011, 7.900223], [4.847995, 6.518664, 7.850485], [6.964615, 4.917911, 7.845527], [3.763406, 0.580328, 7.868789], [5.069184, 4.608012, 6.028637], [1.830581, 0.379986, 6.028789], [4.045211, -0.984723, 5.206523], [8.881176, 5.134202, 6.036668], [5.684766, 0.90299, 6.04252]]}}], "run_times": ["r²SCAN equation of state in the DFT code (1 atoms): 7 s on 16 vCPUs (AMD EPYC).", "vibrations with the learned potential PET-OMat (108 atoms): 112 s on 16 vCPUs (AMD EPYC).", "search for sites, and vibrations, with the learned potential PET-OMat, 4 runs (88 to 108 atoms): 129 to 312 s each on 16 vCPUs (AMD EPYC).", "r²SCAN relaxation, 12 runs (88 to 108 atoms): 40 to 525 s each on 16 vCPUs (AMD EPYC, Intel Xeon).", "r²SCAN relaxation (108 atoms): 673 s on 60 vCPUs (AMD EPYC).", "search for the boundary's structure with the learned potential PET-OMat, 3 runs (88 to 100 atoms): 59 to 96 s each on 16 vCPUs (AMD EPYC)."]}